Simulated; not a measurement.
{"material": "Au in Cu at 450 K", "family": "solutes at the grain boundaries of a chip's metals", "design": {"metal": "Cu", "solute": "Au", "kelvin": 450}, "subject": "A solute's segregation to high-angle grain boundaries of a metal", "method": "The DFT code: r²SCAN with PAW at 420 eV and Gaussian smearing of 0.2 eV, extrapolated to none, with spin where the host is Ni, and a starting spin on solutes that may keep one. One solute lies in a cube of 108 atoms, or at one of three high-angle boundaries in a periodic bicrystal of 88 to 100. The learned potential PET-OMat (or PET-MAD, for O and F in Ni) picks up to four sites at each, and DFT relaxes them. The boundaries' widths, the harmonic vibrations and the thermal expansion come from such a potential. White and Coghlan's isotherm combines the sites. Each energy is corrected, from DFT's stress, for the strain that the cell would release if the grain could swell or the boundary widen. The boundary's stiffness is the potential's.", "check_against_measurements": {"summary": "Fourteen pairs, eleven in Cu or Ni and one each in Al, Pt and Nb, were compared with tracer diffusion, Auger spectra, microanalysis and boundary energies (among them Divinski and co-workers' on Ag, Bi, Ge and Ni in Cu), whose methods can differ by 0.3 eV, and by 0.9 for Fe in Cu. The change between two solutes, which was tested only in Cu and Ni, was 0.28 eV off, against 0.46 for predicting no change (in Cu alone, 0.27 against 0.34), with 17 of 18 large changes in the right direction, and our values were on average 0.2 eV too strong, and up to 0.5, or 0.7 for Co in Nb, a metal that isn't offered because one of our boundaries in it is unsound. The measured values were about 0.6 of ours, so the error grows with the strength, and none stronger than −1.1 eV was checked outside Fe. In Fe, which isn't offered, ten pairs did worse than predicting no change (0.55 against 0.35). Six more pairs, whose measurements are probably only bounds, came out 0.2 to 0.7 eV stronger than those, and nothing checks a solute in Ag, the deepest site or the added volume. The clean boundaries' energies, which the reports print, failed a check against hot metals (0.92 J/m² in Cu, against 0.63).", "properties": {"free energy of segregation to the boundaries": {"bar": "missed, with an error in a change of 0.28 eV on the fourteen pairs that we picked after seeing the measurements and before calculating, which is just at the bar and beats the 0.46 of predicting no change, and of 0.47 eV, with 12 of 18 large changes in the right direction, under the rules as first written, where predicting no change gives 0.39", "least_change_taken_as_resolved": "0.55 eV"}}, "failed": {"a clean boundary's energy": "an error in a change of 0.60 in the logarithm, against a bar of 0.30 and 0.50 for predicting no change"}}, "limits": "Three ordered boundaries stand for a polycrystal's. The sites fill independently, so solutes neither attract nor repel one another, beyond their own images 7 to 10 Å away. Whether the solute would dissolve or precipitate isn't tested. A site is set aside if the boundary rebuilds around it and stays so without the solute. In the small cell one grain can slide about 1 Å towards a solute. Such sites are kept, and their number is rough. A solute with no preference comes out near −0.05 eV, since the sites that are counted can make several monolayers. A solute with spin starts from one state in each cell, and no lower one is sought. In test cells of non-magnetic metals, of which only Cu's had a grain boundary, other starts lowered none by more than 0.13 eV, except Co in Au (0.7 eV).", "values": [{"property": "volume that one dissolved atom adds", "value": 7.035, "unit": "Å³"}, {"property": "free energy of segregation to the boundaries", "value": -0.335, "unit": "eV"}, {"property": "segregation energy at the deepest site that was calculated", "value": -0.631, "unit": "eV"}], "free_energy_of_segregation_eV_by_kelvin": {"400": -0.341, "500": -0.33, "600": -0.319, "700": -0.309, "800": -0.301, "900": -0.294}, "report": "Cu is fcc here, with a = 3.577 Å and a bulk modulus of 163 GPa.\nIn the grain, Au (in place of one Cu, 12 neighbours at 2.59 Å and the next at 3.58) changes the volume by +7.03 Å³, or +61% of one Cu atom's. The learned potential PET-OMat relaxed that cell, and r²SCAN's forces on it were too small to ask for a further step.\nThe energy to move one Au from the grain to each site, without vibrations, so that a negative one attracts it. The learned potential PET-OMat picked and first relaxed these sites, and r²SCAN in the DFT code relaxed them further wherever its forces asked for that. A site's number names a place in that clean boundary, and is the same for every solute in this metal. Its count can take in other sites that are nearly alike.\n  Σ5(210) tilt, clean 1.04 J/m² at 0 K:\n    -0.63 eV, counted as 7.0 sites/nm² (in place of one Cu, 0.0 Å from site 3, 12 neighbours at 2.66–2.72 Å and the next at 3.58)\n    -0.30 eV, counted as 14.0 sites/nm² (in place of one Cu, 0.2 Å from site 2, 11 neighbours at 2.53–2.81 Å and the next at 3.17)\n    -0.13 eV, counted as 14.0 sites/nm² (in place of one Cu, 0.1 Å from site 1, with like sites only 2.27 Å apart, 10 neighbours at 2.37–2.73 Å and the next at 3.46)\n  Σ9(221) tilt, clean 0.86 J/m² at 0 K:\n    -0.25 eV, counted as 10.4 sites/nm² (in place of one Cu, 0.1 Å from site 6, with like sites only 2.53 Å apart, 12 neighbours at 2.55–2.87 Å and the next at 3.30)\n    -0.17 eV, counted as 10.4 sites/nm² (in place of one Cu, 0.2 Å from site 3, with like sites only 2.53 Å apart, 11 neighbours at 2.45–2.89 Å and the next at 3.41)\n    -0.16 eV, counted as 5.2 sites/nm² (in place of one Cu, 0.0 Å from site 2, with like sites only 2.53 Å apart, 10 neighbours at 2.48–2.60 Å and the next at 3.41)\n  Σ5(100) twist, clean 0.87 J/m² at 0 K:\n    -0.53 eV, counted as 6.3 sites/nm² (in place of one Cu, with the grains slid, 12 neighbours at 2.65–2.69 Å and the next at 3.52)\n    -0.05 eV, counted as 25.0 sites/nm² (in place of one Cu, 0.1 Å from site 3, with like sites only 2.49 Å apart, 12 neighbours at 2.54–2.67 Å and the next at 3.49)\n    +0.03 eV, counted as 6.3 sites/nm² (in place of one Cu, 0.0 Å from site 4, 12 neighbours at 2.58–2.62 Å and the next at 3.51)\n    Sites set aside, since the metal stayed rebuilt in the potential once the solute was gone: 1.\nTo the three boundaries together, at 450 K and a quarter of a monolayer, the free energy of segregation is -0.34 eV. It would be -0.38 without the vibrations and thermal expansion, which are the learned potential's, on the structures that it relaxed.", "cells": [{"cell": "clean grain", "dft_version": "0.2.0", "k_mesh": [6, 6, 6], "energy_eV": -716173.368090774, "stress_GPa": [[-0.0239, 0.0, -0.0], [0.0, -0.0239, -0.0], [-0.0, -0.0, -0.0239]], "total_site_moment_bohr_magnetons": 0.0, "start_made_by": "the ideal lattice", "start_angstrom": {"symbols": ["Cu", "Cu", "Cu", "Cu", "Cu", "Cu", "Cu", "Cu", "Cu", "Cu", "Cu", "Cu", "Cu", "Cu", "Cu", "Cu", "Cu", "Cu", "Cu", "Cu", "Cu", "Cu", "Cu", "Cu", "Cu", "Cu", "Cu", "Cu", "Cu", "Cu", "Cu", "Cu", "Cu", "Cu", "Cu", "Cu", "Cu", "Cu", "Cu", "Cu", "Cu", "Cu", "Cu", "Cu", "Cu", "Cu", "Cu", "Cu", "Cu", "Cu", "Cu", "Cu", "Cu", "Cu", "Cu", "Cu", "Cu", "Cu", "Cu", "Cu", "Cu", "Cu", "Cu", "Cu", "Cu", "Cu", "Cu", "Cu", "Cu", "Cu", "Cu", "Cu", "Cu", "Cu", "Cu", "Cu", "Cu", "Cu", "Cu", "Cu", "Cu", "Cu", "Cu", "Cu", "Cu", "Cu", "Cu", "Cu", "Cu", "Cu", "Cu", "Cu", "Cu", "Cu", "Cu", "Cu", "Cu", "Cu", "Cu", "Cu", "Cu", "Cu", "Cu", "Cu", "Cu", "Cu", "Cu", "Cu"], "cell": [[10.7304, 0.0, 0.0], [0.0, 10.7304, 0.0], [0.0, 0.0, 10.7304]], "positions": [[0.0, 0.0, 0.0], [0.0, 1.7884, 1.7884], [1.7884, 0.0, 1.7884], [1.7884, 1.7884, 0.0], [0.0, 0.0, 3.5768], [0.0, 1.7884, 5.3652], [1.7884, 0.0, 5.3652], [1.7884, 1.7884, 3.5768], [0.0, 0.0, 7.1536], [0.0, 1.7884, 8.942], [1.7884, 0.0, 8.942], [1.7884, 1.7884, 7.1536], [0.0, 3.5768, 0.0], [0.0, 5.3652, 1.7884], [1.7884, 3.5768, 1.7884], [1.7884, 5.3652, 0.0], [0.0, 3.5768, 3.5768], [0.0, 5.3652, 5.3652], [1.7884, 3.5768, 5.3652], [1.7884, 5.3652, 3.5768], [0.0, 3.5768, 7.1536], [0.0, 5.3652, 8.942], [1.7884, 3.5768, 8.942], [1.7884, 5.3652, 7.1536], [0.0, 7.1536, 0.0], [0.0, 8.942, 1.7884], [1.7884, 7.1536, 1.7884], [1.7884, 8.942, 0.0], [0.0, 7.1536, 3.5768], [0.0, 8.942, 5.3652], [1.7884, 7.1536, 5.3652], [1.7884, 8.942, 3.5768], [0.0, 7.1536, 7.1536], [0.0, 8.942, 8.942], [1.7884, 7.1536, 8.942], [1.7884, 8.942, 7.1536], [3.5768, 0.0, 0.0], [3.5768, 1.7884, 1.7884], [5.3652, 0.0, 1.7884], [5.3652, 1.7884, 0.0], [3.5768, 0.0, 3.5768], [3.5768, 1.7884, 5.3652], [5.3652, 0.0, 5.3652], [5.3652, 1.7884, 3.5768], [3.5768, 0.0, 7.1536], [3.5768, 1.7884, 8.942], [5.3652, 0.0, 8.942], [5.3652, 1.7884, 7.1536], [3.5768, 3.5768, 0.0], [3.5768, 5.3652, 1.7884], [5.3652, 3.5768, 1.7884], [5.3652, 5.3652, 0.0], [3.5768, 3.5768, 3.5768], [3.5768, 5.3652, 5.3652], [5.3652, 3.5768, 5.3652], [5.3652, 5.3652, 3.5768], [3.5768, 3.5768, 7.1536], [3.5768, 5.3652, 8.942], [5.3652, 3.5768, 8.942], [5.3652, 5.3652, 7.1536], [3.5768, 7.1536, 0.0], [3.5768, 8.942, 1.7884], [5.3652, 7.1536, 1.7884], [5.3652, 8.942, 0.0], [3.5768, 7.1536, 3.5768], [3.5768, 8.942, 5.3652], [5.3652, 7.1536, 5.3652], [5.3652, 8.942, 3.5768], [3.5768, 7.1536, 7.1536], [3.5768, 8.942, 8.942], [5.3652, 7.1536, 8.942], [5.3652, 8.942, 7.1536], [7.1536, 0.0, 0.0], [7.1536, 1.7884, 1.7884], [8.942, 0.0, 1.7884], [8.942, 1.7884, 0.0], [7.1536, 0.0, 3.5768], [7.1536, 1.7884, 5.3652], [8.942, 0.0, 5.3652], [8.942, 1.7884, 3.5768], [7.1536, 0.0, 7.1536], [7.1536, 1.7884, 8.942], [8.942, 0.0, 8.942], [8.942, 1.7884, 7.1536], [7.1536, 3.5768, 0.0], [7.1536, 5.3652, 1.7884], [8.942, 3.5768, 1.7884], [8.942, 5.3652, 0.0], [7.1536, 3.5768, 3.5768], [7.1536, 5.3652, 5.3652], [8.942, 3.5768, 5.3652], [8.942, 5.3652, 3.5768], [7.1536, 3.5768, 7.1536], [7.1536, 5.3652, 8.942], [8.942, 3.5768, 8.942], [8.942, 5.3652, 7.1536], [7.1536, 7.1536, 0.0], [7.1536, 8.942, 1.7884], [8.942, 7.1536, 1.7884], [8.942, 8.942, 0.0], [7.1536, 7.1536, 3.5768], [7.1536, 8.942, 5.3652], [8.942, 7.1536, 5.3652], [8.942, 8.942, 3.5768], [7.1536, 7.1536, 7.1536], [7.1536, 8.942, 8.942], [8.942, 7.1536, 8.942], [8.942, 8.942, 7.1536]]}, "relaxed_by_dft_angstrom": {"symbols": ["Cu", "Cu", "Cu", "Cu", "Cu", "Cu", "Cu", "Cu", "Cu", "Cu", "Cu", "Cu", "Cu", "Cu", "Cu", "Cu", "Cu", "Cu", "Cu", "Cu", "Cu", "Cu", "Cu", "Cu", "Cu", "Cu", "Cu", "Cu", "Cu", "Cu", "Cu", "Cu", "Cu", "Cu", "Cu", "Cu", "Cu", "Cu", "Cu", "Cu", "Cu", "Cu", "Cu", "Cu", "Cu", "Cu", "Cu", "Cu", "Cu", "Cu", "Cu", "Cu", "Cu", "Cu", "Cu", "Cu", "Cu", "Cu", "Cu", "Cu", "Cu", "Cu", "Cu", "Cu", "Cu", "Cu", "Cu", "Cu", "Cu", "Cu", "Cu", "Cu", "Cu", "Cu", "Cu", "Cu", "Cu", "Cu", "Cu", "Cu", "Cu", "Cu", "Cu", "Cu", "Cu", "Cu", "Cu", "Cu", "Cu", "Cu", "Cu", "Cu", "Cu", "Cu", "Cu", "Cu", "Cu", "Cu", "Cu", "Cu", "Cu", "Cu", "Cu", "Cu", "Cu", "Cu", "Cu", "Cu"], "cell": [[10.7304, 0.0, 0.0], [0.0, 10.7304, 0.0], [0.0, 0.0, 10.7304]], "positions": [[-0.0, -0.0, -0.0], [-0.0, 1.7884, 1.7884], [1.7884, -0.0, 1.7884], [1.7884, 1.7884, -0.0], [-0.0, -0.0, 3.5768], [-0.0, 1.7884, 5.3652], [1.7884, -0.0, 5.3652], [1.7884, 1.7884, 3.5768], [-0.0, -0.0, 7.1536], [-0.0, 1.7884, 8.942], [1.7884, -0.0, 8.942], [1.7884, 1.7884, 7.1536], [-0.0, 3.5768, -0.0], [-0.0, 5.3652, 1.7884], [1.7884, 3.5768, 1.7884], [1.7884, 5.3652, -0.0], [-0.0, 3.5768, 3.5768], [-0.0, 5.3652, 5.3652], [1.7884, 3.5768, 5.3652], [1.7884, 5.3652, 3.5768], [-0.0, 3.5768, 7.1536], [-0.0, 5.3652, 8.942], [1.7884, 3.5768, 8.942], [1.7884, 5.3652, 7.1536], [-0.0, 7.1536, -0.0], [-0.0, 8.942, 1.7884], [1.7884, 7.1536, 1.7884], [1.7884, 8.942, -0.0], [-0.0, 7.1536, 3.5768], [-0.0, 8.942, 5.3652], [1.7884, 7.1536, 5.3652], [1.7884, 8.942, 3.5768], [-0.0, 7.1536, 7.1536], [-0.0, 8.942, 8.942], [1.7884, 7.1536, 8.942], [1.7884, 8.942, 7.1536], [3.5768, -0.0, -0.0], [3.5768, 1.7884, 1.7884], [5.3652, -0.0, 1.7884], [5.3652, 1.7884, -0.0], [3.5768, -0.0, 3.5768], [3.5768, 1.7884, 5.3652], [5.3652, -0.0, 5.3652], [5.3652, 1.7884, 3.5768], [3.5768, -0.0, 7.1536], [3.5768, 1.7884, 8.942], [5.3652, -0.0, 8.942], [5.3652, 1.7884, 7.1536], [3.5768, 3.5768, -0.0], [3.5768, 5.3652, 1.7884], [5.3652, 3.5768, 1.7884], [5.3652, 5.3652, -0.0], [3.5768, 3.5768, 3.5768], [3.5768, 5.3652, 5.3652], [5.3652, 3.5768, 5.3652], [5.3652, 5.3652, 3.5768], [3.5768, 3.5768, 7.1536], [3.5768, 5.3652, 8.942], [5.3652, 3.5768, 8.942], [5.3652, 5.3652, 7.1536], [3.5768, 7.1536, -0.0], [3.5768, 8.942, 1.7884], [5.3652, 7.1536, 1.7884], [5.3652, 8.942, -0.0], [3.5768, 7.1536, 3.5768], [3.5768, 8.942, 5.3652], [5.3652, 7.1536, 5.3652], [5.3652, 8.942, 3.5768], [3.5768, 7.1536, 7.1536], [3.5768, 8.942, 8.942], [5.3652, 7.1536, 8.942], [5.3652, 8.942, 7.1536], [7.1536, -0.0, -0.0], [7.1536, 1.7884, 1.7884], [8.942, -0.0, 1.7884], [8.942, 1.7884, -0.0], [7.1536, -0.0, 3.5768], [7.1536, 1.7884, 5.3652], [8.942, -0.0, 5.3652], [8.942, 1.7884, 3.5768], [7.1536, -0.0, 7.1536], [7.1536, 1.7884, 8.942], [8.942, -0.0, 8.942], [8.942, 1.7884, 7.1536], [7.1536, 3.5768, -0.0], [7.1536, 5.3652, 1.7884], [8.942, 3.5768, 1.7884], [8.942, 5.3652, -0.0], [7.1536, 3.5768, 3.5768], [7.1536, 5.3652, 5.3652], [8.942, 3.5768, 5.3652], [8.942, 5.3652, 3.5768], [7.1536, 3.5768, 7.1536], [7.1536, 5.3652, 8.942], [8.942, 3.5768, 8.942], [8.942, 5.3652, 7.1536], [7.1536, 7.1536, -0.0], [7.1536, 8.942, 1.7884], [8.942, 7.1536, 1.7884], [8.942, 8.942, -0.0], [7.1536, 7.1536, 3.5768], [7.1536, 8.942, 5.3652], [8.942, 7.1536, 5.3652], [8.942, 8.942, 3.5768], [7.1536, 7.1536, 7.1536], [7.1536, 8.942, 8.942], [8.942, 7.1536, 8.942], [8.942, 8.942, 7.1536]]}}, {"cell": "grain with one Au", "site": "in place of one Cu, 12 neighbours at 2.59 Å and the next at 3.58", "energy_from_the_grain_eV": 0.0, "k_mesh": [6, 6, 6], "energy_eV": -722705.5918860533, "stress_GPa": [[-0.9531, -0.0, -0.0], [-0.0, -0.9531, -0.0], [-0.0, -0.0, -0.9531]], "total_site_moment_bohr_magnetons": 0.0, "start_made_by": "relaxation in the learned potential PET-OMat", "start_angstrom": {"symbols": ["Au", "Cu", "Cu", "Cu", "Cu", "Cu", "Cu", "Cu", "Cu", "Cu", "Cu", "Cu", "Cu", "Cu", "Cu", "Cu", "Cu", "Cu", "Cu", "Cu", "Cu", "Cu", "Cu", "Cu", "Cu", "Cu", "Cu", "Cu", "Cu", "Cu", "Cu", "Cu", "Cu", "Cu", "Cu", "Cu", "Cu", "Cu", "Cu", "Cu", "Cu", "Cu", "Cu", "Cu", "Cu", "Cu", "Cu", "Cu", "Cu", "Cu", "Cu", "Cu", "Cu", "Cu", "Cu", "Cu", "Cu", "Cu", "Cu", "Cu", "Cu", "Cu", "Cu", "Cu", "Cu", "Cu", "Cu", "Cu", "Cu", "Cu", "Cu", "Cu", "Cu", "Cu", "Cu", "Cu", "Cu", "Cu", "Cu", "Cu", "Cu", "Cu", "Cu", "Cu", "Cu", "Cu", "Cu", "Cu", "Cu", "Cu", "Cu", "Cu", "Cu", "Cu", "Cu", "Cu", "Cu", "Cu", "Cu", "Cu", "Cu", "Cu", "Cu", "Cu", "Cu", "Cu", "Cu", "Cu"], "cell": [[10.7304, 0.0, 0.0], [0.0, 10.7304, 0.0], [0.0, 0.0, 10.7304]], "positions": [[0.001141, 0.002503, 0.005775], [0.001141, 1.83638, 1.839652], [1.835018, 0.002503, 1.839652], [1.835018, 1.83638, 0.005775], [0.001141, 0.002503, 3.589902], [0.001141, 1.794222, 5.370975], [1.79286, 0.002503, 5.370975], [1.797047, 1.798409, 3.594564], [0.001141, 0.002503, 7.152048], [0.001141, 1.83638, 8.902298], [1.835018, 0.002503, 8.902298], [1.797047, 1.798409, 7.147387], [0.001141, 3.58663, 0.005775], [0.001141, 5.367703, 1.797494], [1.797047, 3.591292, 1.801681], [1.79286, 5.367703, 0.005775], [0.001141, 3.590739, 3.594011], [0.001141, 5.367703, 5.370975], [1.793801, 3.584125, 5.370975], [1.793801, 5.367703, 3.587397], [0.001141, 3.590739, 7.147939], [0.001141, 5.367703, 8.944456], [1.797047, 3.591292, 8.940269], [1.793801, 5.367703, 7.154553], [0.001141, 7.148776, 0.005775], [0.001141, 8.899026, 1.839652], [1.797047, 7.144115, 1.801681], [1.835018, 8.899026, 0.005775], [0.001141, 7.144668, 3.594011], [0.001141, 8.941184, 5.370975], [1.793801, 7.151281, 5.370975], [1.797047, 8.936997, 3.594564], [0.001141, 7.144668, 7.147939], [0.001141, 8.899026, 8.902298], [1.797047, 7.144115, 8.940269], [1.797047, 8.936997, 7.147387], [3.585268, 0.002503, 0.005775], [3.58993, 1.798409, 1.801681], [5.366341, 0.002503, 1.797494], [5.366341, 1.794222, 0.005775], [3.589377, 0.002503, 3.594011], [3.582763, 1.795163, 5.370975], [5.366341, 0.002503, 5.370975], [5.366341, 1.795163, 3.587397], [3.589377, 0.002503, 7.147939], [3.58993, 1.798409, 8.940269], [5.366341, 0.002503, 8.944456], [5.366341, 1.795163, 7.154553], [3.589377, 3.590739, 0.005775], [3.582763, 5.367703, 1.798435], [5.366341, 3.584125, 1.798435], [5.366341, 5.367703, 0.005775], [3.58195, 3.583312, 3.586584], [3.581107, 5.367703, 5.370975], [5.366341, 3.582468, 5.370975], [5.366341, 5.367703, 3.58574], [3.58195, 3.583312, 7.155366], [3.582763, 5.367703, 8.943515], [5.366341, 3.584125, 8.943515], [5.366341, 5.367703, 7.15621], [3.589377, 7.144668, 0.005775], [3.58993, 8.936997, 1.801681], [5.366341, 7.151281, 1.798435], [5.366341, 8.941184, 0.005775], [3.58195, 7.152094, 3.586584], [3.582763, 8.940243, 5.370975], [5.366341, 7.152938, 5.370975], [5.366341, 8.940243, 3.587397], [3.58195, 7.152094, 7.155366], [3.58993, 8.936997, 8.940269], [5.366341, 7.151281, 8.943515], [5.366341, 8.940243, 7.154553], [7.147415, 0.002503, 0.005775], [7.142753, 1.798409, 1.801681], [8.897665, 0.002503, 1.839652], [8.897665, 1.83638, 0.005775], [7.143306, 0.002503, 3.594011], [7.14992, 1.795163, 5.370975], [8.939823, 0.002503, 5.370975], [8.935636, 1.798409, 3.594564], [7.143306, 0.002503, 7.147939], [7.142753, 1.798409, 8.940269], [8.897665, 0.002503, 8.902298], [8.935636, 1.798409, 7.147387], [7.143306, 3.590739, 0.005775], [7.14992, 5.367703, 1.798435], [8.935636, 3.591292, 1.801681], [8.939823, 5.367703, 0.005775], [7.150733, 3.583312, 3.586584], [7.151576, 5.367703, 5.370975], [8.938882, 3.584125, 5.370975], [8.938882, 5.367703, 3.587397], [7.150733, 3.583312, 7.155366], [7.14992, 5.367703, 8.943515], [8.935636, 3.591292, 8.940269], [8.938882, 5.367703, 7.154553], [7.143306, 7.144668, 0.005775], [7.142753, 8.936997, 1.801681], [8.935636, 7.144115, 1.801681], [8.897665, 8.899026, 0.005775], [7.150733, 7.152094, 3.586584], [7.14992, 8.940243, 5.370975], [8.938882, 7.151281, 5.370975], [8.935636, 8.936997, 3.594564], [7.150733, 7.152094, 7.155366], [7.142753, 8.936997, 8.940269], [8.935636, 7.144115, 8.940269], [8.935636, 8.936997, 7.147387]]}, "relaxed_by_dft_angstrom": {"symbols": ["Au", "Cu", "Cu", "Cu", "Cu", "Cu", "Cu", "Cu", "Cu", "Cu", "Cu", "Cu", "Cu", "Cu", "Cu", "Cu", "Cu", "Cu", "Cu", "Cu", "Cu", "Cu", "Cu", "Cu", "Cu", "Cu", "Cu", "Cu", "Cu", "Cu", "Cu", "Cu", "Cu", "Cu", "Cu", "Cu", "Cu", "Cu", "Cu", "Cu", "Cu", "Cu", "Cu", "Cu", "Cu", "Cu", "Cu", "Cu", "Cu", "Cu", "Cu", "Cu", "Cu", "Cu", "Cu", "Cu", "Cu", "Cu", "Cu", "Cu", "Cu", "Cu", "Cu", "Cu", "Cu", "Cu", "Cu", "Cu", "Cu", "Cu", "Cu", "Cu", "Cu", "Cu", "Cu", "Cu", "Cu", "Cu", "Cu", "Cu", "Cu", "Cu", "Cu", "Cu", "Cu", "Cu", "Cu", "Cu", "Cu", "Cu", "Cu", "Cu", "Cu", "Cu", "Cu", "Cu", "Cu", "Cu", "Cu", "Cu", "Cu", "Cu", "Cu", "Cu", "Cu", "Cu", "Cu", "Cu"], "cell": [[10.7304, 0.0, 0.0], [0.0, 10.7304, 0.0], [0.0, 0.0, 10.7304]], "positions": [[0.001141, 0.002503, 0.005775], [0.001141, 1.83638, 1.839652], [1.835018, 0.002503, 1.839652], [1.835018, 1.83638, 0.005775], [0.001141, 0.002503, 3.589902], [0.001141, 1.794222, 5.370975], [1.79286, 0.002503, 5.370975], [1.797047, 1.798409, 3.594564], [0.001141, 0.002503, 7.152048], [0.001141, 1.83638, 8.902298], [1.835018, 0.002503, 8.902298], [1.797047, 1.798409, 7.147387], [0.001141, 3.58663, 0.005775], [0.001141, 5.367703, 1.797494], [1.797047, 3.591292, 1.801681], [1.79286, 5.367703, 0.005775], [0.001141, 3.590739, 3.594011], [0.001141, 5.367703, 5.370975], [1.793801, 3.584125, 5.370975], [1.793801, 5.367703, 3.587397], [0.001141, 3.590739, 7.147939], [0.001141, 5.367703, 8.944456], [1.797047, 3.591292, 8.940269], [1.793801, 5.367703, 7.154553], [0.001141, 7.148776, 0.005775], [0.001141, 8.899026, 1.839652], [1.797047, 7.144115, 1.801681], [1.835018, 8.899026, 0.005775], [0.001141, 7.144667, 3.594011], [0.001141, 8.941184, 5.370975], [1.793801, 7.151281, 5.370975], [1.797047, 8.936997, 3.594564], [0.001141, 7.144667, 7.147939], [0.001141, 8.899026, 8.902298], [1.797047, 7.144115, 8.940269], [1.797047, 8.936997, 7.147387], [3.585268, 0.002503, 0.005775], [3.58993, 1.798409, 1.801681], [5.366341, 0.002503, 1.797494], [5.366341, 1.794222, 0.005775], [3.589377, 0.002503, 3.594011], [3.582763, 1.795163, 5.370975], [5.366341, 0.002503, 5.370975], [5.366341, 1.795163, 3.587397], [3.589377, 0.002503, 7.147939], [3.58993, 1.798409, 8.940269], [5.366341, 0.002503, 8.944456], [5.366341, 1.795163, 7.154553], [3.589377, 3.590739, 0.005775], [3.582763, 5.367703, 1.798435], [5.366341, 3.584125, 1.798435], [5.366341, 5.367703, 0.005775], [3.58195, 3.583312, 3.586584], [3.581106, 5.367703, 5.370975], [5.366341, 3.582468, 5.370975], [5.366341, 5.367703, 3.58574], [3.58195, 3.583312, 7.155366], [3.582763, 5.367703, 8.943515], [5.366341, 3.584125, 8.943515], [5.366341, 5.367703, 7.15621], [3.589377, 7.144667, 0.005775], [3.58993, 8.936997, 1.801681], [5.366341, 7.151281, 1.798435], [5.366341, 8.941184, 0.005775], [3.58195, 7.152094, 3.586584], [3.582763, 8.940243, 5.370975], [5.366341, 7.152938, 5.370975], [5.366341, 8.940243, 3.587397], [3.58195, 7.152094, 7.155366], [3.58993, 8.936997, 8.940269], [5.366341, 7.151281, 8.943515], [5.366341, 8.940243, 7.154553], [7.147415, 0.002503, 0.005775], [7.142753, 1.798409, 1.801681], [8.897664, 0.002503, 1.839652], [8.897664, 1.83638, 0.005775], [7.143306, 0.002503, 3.594011], [7.14992, 1.795163, 5.370975], [8.939822, 0.002503, 5.370975], [8.935636, 1.798409, 3.594564], [7.143306, 0.002503, 7.147939], [7.142753, 1.798409, 8.940269], [8.897664, 0.002503, 8.902298], [8.935636, 1.798409, 7.147387], [7.143306, 3.590739, 0.005775], [7.14992, 5.367703, 1.798435], [8.935636, 3.591292, 1.801681], [8.939822, 5.367703, 0.005775], [7.150732, 3.583312, 3.586584], [7.151576, 5.367703, 5.370975], [8.938881, 3.584125, 5.370975], [8.938881, 5.367703, 3.587397], [7.150732, 3.583312, 7.155366], [7.14992, 5.367703, 8.943515], [8.935636, 3.591292, 8.940269], [8.938881, 5.367703, 7.154553], [7.143306, 7.144667, 0.005775], [7.142753, 8.936997, 1.801681], [8.935636, 7.144115, 1.801681], [8.897664, 8.899026, 0.005775], [7.150732, 7.152094, 3.586584], [7.14992, 8.940243, 5.370975], [8.938881, 7.151281, 5.370975], [8.935636, 8.936997, 3.594564], [7.150732, 7.152094, 7.155366], [7.142753, 8.936997, 8.940269], [8.935636, 7.144115, 8.940269], [8.935636, 8.936997, 7.147387]]}}, {"cell": "clean Σ5(210) tilt boundary", "dft_version": "0.2.0", "k_mesh": [5, 4, 2], "energy_eV": -583541.2245810655, "stress_GPa": [[1.6863, 0.0022, -0.0422], [0.0022, 2.2322, -0.0148], [-0.0422, -0.0148, 0.4077]], "total_site_moment_bohr_magnetons": 0.0, "start_made_by": "relaxation in the learned potential PET-OMat", "start_angstrom": {"symbols": ["Cu", "Cu", "Cu", "Cu", "Cu", "Cu", "Cu", "Cu", "Cu", "Cu", "Cu", "Cu", "Cu", "Cu", "Cu", "Cu", "Cu", "Cu", "Cu", "Cu", "Cu", "Cu", "Cu", "Cu", "Cu", "Cu", "Cu", "Cu", "Cu", "Cu", "Cu", "Cu", "Cu", "Cu", "Cu", "Cu", "Cu", "Cu", "Cu", "Cu", "Cu", "Cu", "Cu", "Cu", "Cu", "Cu", "Cu", "Cu", "Cu", "Cu", "Cu", "Cu", "Cu", "Cu", "Cu", "Cu", "Cu", "Cu", "Cu", "Cu", "Cu", "Cu", "Cu", "Cu", "Cu", "Cu", "Cu", "Cu", "Cu", "Cu", "Cu", "Cu", "Cu", "Cu", "Cu", "Cu", "Cu", "Cu", "Cu", "Cu", "Cu", "Cu", "Cu", "Cu", "Cu", "Cu", "Cu", "Cu"], "cell": [[7.1536, 0.0, 0.0], [0.0, 7.997968, -0.0], [1.758593, 0.866447, 18.300013]], "positions": [[3.562939, 0.94351, 14.136372], [5.345896, 2.512504, 15.267033], [3.558247, 4.099285, 15.811182], [3.557075, 1.659672, 16.693875], [5.344671, 3.305756, 17.542357], [7.162472, 0.019972, 0.011272], [1.796867, 1.599619, 0.7802], [3.584463, 3.245703, 1.628682], [3.583291, 0.806091, 2.511375], [1.795642, 2.392871, 3.055524], [1.790199, 7.960849, 4.186185], [5.35631, 2.478692, 12.999108], [3.5673, 4.066663, 12.468196], [3.568505, 1.630725, 11.571535], [5.35801, 3.269943, 10.727348], [1.781552, 0.850951, 9.980081], [3.570769, 2.452688, 9.161279], [5.359986, 4.054424, 8.342476], [1.783528, 1.635432, 7.595209], [3.573033, 3.27465, 6.751022], [3.574239, 0.838712, 5.854361], [1.785228, 2.426683, 5.32345], [5.351339, 4.942494, 14.136372], [7.134296, 6.511488, 15.267033], [5.346647, 8.098268, 15.811182], [5.345475, 5.658656, 16.693875], [7.133071, 7.30474, 17.542357], [1.797272, 4.018956, 0.011272], [3.585267, 5.598603, 0.7802], [5.372863, 7.244687, 1.628682], [5.371691, 4.805074, 2.511375], [3.584042, 6.391855, 3.055524], [3.578599, 3.961865, 4.186185], [7.14471, 6.477676, 12.999108], [5.3557, 8.065647, 12.468196], [5.356905, 5.629709, 11.571535], [7.14641, 7.268927, 10.727348], [3.569952, 4.849935, 9.980081], [5.359169, 6.451671, 9.161279], [7.148386, 8.053408, 8.342476], [3.571928, 5.634416, 7.595209], [5.361433, 7.273634, 6.751022], [5.362639, 4.837696, 5.854361], [3.573628, 6.425667, 5.32345], [7.139739, 0.94351, 14.136372], [1.769096, 2.512504, 15.267033], [7.135047, 4.099285, 15.811182], [7.133875, 1.659672, 16.693875], [1.767871, 3.305756, 17.542357], [3.585672, 0.019972, 0.011272], [5.373667, 1.599619, 0.7802], [7.161263, 3.245703, 1.628682], [7.160091, 0.806091, 2.511375], [5.372442, 2.392871, 3.055524], [5.366999, 7.960849, 4.186185], [1.77951, 2.478692, 12.999108], [7.1441, 4.066663, 12.468196], [7.145305, 1.630725, 11.571535], [1.78121, 3.269943, 10.727348], [5.358352, 0.850951, 9.980081], [7.147569, 2.452688, 9.161279], [1.783186, 4.054424, 8.342476], [5.360328, 1.635432, 7.595209], [7.149833, 3.27465, 6.751022], [7.151039, 0.838712, 5.854361], [5.362028, 2.426683, 5.32345], [1.774539, 4.942494, 14.136372], [3.557496, 6.511488, 15.267033], [1.769847, 8.098268, 15.811182], [1.768675, 5.658656, 16.693875], [3.556271, 7.30474, 17.542357], [5.374072, 4.018956, 0.011272], [7.162067, 5.598603, 0.7802], [1.796063, 7.244687, 1.628682], [1.794891, 4.805074, 2.511375], [7.160842, 6.391855, 3.055524], [7.155399, 3.961865, 4.186185], [3.56791, 6.477676, 12.999108], [1.7789, 8.065647, 12.468196], [1.780105, 5.629709, 11.571535], [3.56961, 7.268927, 10.727348], [7.146752, 4.849935, 9.980081], [1.782369, 6.451671, 9.161279], [3.571586, 8.053408, 8.342476], [7.148728, 5.634416, 7.595209], [1.784633, 7.273634, 6.751022], [1.785839, 4.837696, 5.854361], [7.150428, 6.425667, 5.32345]]}, "relaxed_by_dft_angstrom": {"symbols": ["Cu", "Cu", "Cu", "Cu", "Cu", "Cu", "Cu", "Cu", "Cu", "Cu", "Cu", "Cu", "Cu", "Cu", "Cu", "Cu", "Cu", "Cu", "Cu", "Cu", "Cu", "Cu", "Cu", "Cu", "Cu", "Cu", "Cu", "Cu", "Cu", "Cu", "Cu", "Cu", "Cu", "Cu", "Cu", "Cu", "Cu", "Cu", "Cu", "Cu", "Cu", "Cu", "Cu", "Cu", "Cu", "Cu", "Cu", "Cu", "Cu", "Cu", "Cu", "Cu", "Cu", "Cu", "Cu", "Cu", "Cu", "Cu", "Cu", "Cu", "Cu", "Cu", "Cu", "Cu", "Cu", "Cu", "Cu", "Cu", "Cu", "Cu", "Cu", "Cu", "Cu", "Cu", "Cu", "Cu", "Cu", "Cu", "Cu", "Cu", "Cu", "Cu", "Cu", "Cu", "Cu", "Cu", "Cu", "Cu"], "cell": [[7.1536, 0.0, 0.0], [0.0, 7.997968, 0.0], [1.758593, 0.866447, 18.300013]], "positions": [[3.562939, 0.94351, 14.136372], [5.345896, 2.512504, 15.267033], [3.558247, 4.099284, 15.811182], [3.557075, 1.659672, 16.693875], [5.344671, 3.305756, 17.542357], [7.162473, 0.019972, 0.011272], [1.796867, 1.599619, 0.7802], [3.584463, 3.245703, 1.628682], [3.583291, 0.806091, 2.511375], [1.795642, 2.392871, 3.055524], [1.790199, 7.960849, 4.186185], [5.35631, 2.478692, 12.999108], [3.5673, 4.066663, 12.468196], [3.568505, 1.630725, 11.571535], [5.35801, 3.269943, 10.727348], [1.781552, 0.850951, 9.980081], [3.570769, 2.452687, 9.161279], [5.359986, 4.054424, 8.342476], [1.783528, 1.635432, 7.595209], [3.573033, 3.27465, 6.751022], [3.574239, 0.838712, 5.854361], [1.785228, 2.426683, 5.32345], [5.351339, 4.942494, 14.136372], [7.134296, 6.511488, 15.267033], [5.346647, 8.098268, 15.811182], [5.345475, 5.658656, 16.693875], [7.133071, 7.30474, 17.542357], [1.797273, 4.018956, 0.011272], [3.585267, 5.598603, 0.7802], [5.372863, 7.244687, 1.628682], [5.371691, 4.805075, 2.511375], [3.584042, 6.391855, 3.055524], [3.578599, 3.961865, 4.186185], [7.14471, 6.477676, 12.999108], [5.3557, 8.065647, 12.468196], [5.356905, 5.629709, 11.571535], [7.14641, 7.268927, 10.727348], [3.569952, 4.849935, 9.980081], [5.359169, 6.451672, 9.161279], [7.148386, 8.053408, 8.342476], [3.571928, 5.634416, 7.595209], [5.361433, 7.273634, 6.751022], [5.362639, 4.837696, 5.854361], [3.573628, 6.425667, 5.32345], [7.139739, 0.94351, 14.136372], [1.769096, 2.512504, 15.267033], [7.135047, 4.099284, 15.811182], [7.133875, 1.659672, 16.693875], [1.767871, 3.305756, 17.542357], [3.585673, 0.019972, 0.011272], [5.373667, 1.599619, 0.7802], [7.161263, 3.245703, 1.628682], [7.160091, 0.806091, 2.511375], [5.372442, 2.392871, 3.055524], [5.366999, 7.960849, 4.186185], [1.77951, 2.478692, 12.999108], [7.1441, 4.066663, 12.468196], [7.145305, 1.630725, 11.571535], [1.78121, 3.269943, 10.727348], [5.358352, 0.850951, 9.980081], [7.147569, 2.452687, 9.161279], [1.783186, 4.054424, 8.342476], [5.360328, 1.635432, 7.595209], [7.149833, 3.27465, 6.751022], [7.151039, 0.838712, 5.854361], [5.362028, 2.426683, 5.32345], [1.774539, 4.942494, 14.136372], [3.557496, 6.511488, 15.267033], [1.769847, 8.098268, 15.811182], [1.768675, 5.658656, 16.693875], [3.556271, 7.30474, 17.542357], [5.374073, 4.018956, 0.011272], [7.162067, 5.598603, 0.7802], [1.796063, 7.244687, 1.628682], [1.794891, 4.805075, 2.511375], [7.160842, 6.391855, 3.055524], [7.155399, 3.961865, 4.186185], [3.56791, 6.477676, 12.999108], [1.7789, 8.065647, 12.468196], [1.780105, 5.629709, 11.571535], [3.56961, 7.268927, 10.727348], [7.146752, 4.849935, 9.980081], [1.782369, 6.451672, 9.161279], [3.571586, 8.053408, 8.342476], [7.148728, 5.634416, 7.595209], [1.784633, 7.273634, 6.751022], [1.785839, 4.837696, 5.854361], [7.150428, 6.425667, 5.32345]]}}, {"cell": "Σ5(210) tilt boundary with one Au", "site": "in place of one Cu, 0.0 Å from site 3, 12 neighbours at 2.66–2.72 Å and the next at 3.58", "energy_from_the_grain_eV": -0.631, "k_mesh": [5, 4, 2], "energy_eV": -590074.0816502775, "stress_GPa": [[0.9996, 0.0024, -0.0556], [0.0024, 1.5205, 0.0287], [-0.0556, 0.0287, -0.5948]], "total_site_moment_bohr_magnetons": 0.0, "start_made_by": "relaxation in the learned potential PET-OMat", "start_angstrom": {"symbols": ["Cu", "Cu", "Cu", "Cu", "Cu", "Cu", "Cu", "Cu", "Cu", "Cu", "Cu", "Cu", "Cu", "Cu", "Cu", "Cu", "Cu", "Cu", "Cu", "Cu", "Cu", "Cu", "Cu", "Cu", "Cu", "Cu", "Cu", "Cu", "Cu", "Cu", "Cu", "Cu", "Cu", "Cu", "Cu", "Cu", "Cu", "Cu", "Cu", "Cu", "Cu", "Cu", "Cu", "Cu", "Cu", "Cu", "Cu", "Cu", "Cu", "Cu", "Cu", "Cu", "Cu", "Cu", "Cu", "Cu", "Cu", "Cu", "Cu", "Cu", "Cu", "Cu", "Cu", "Cu", "Cu", "Cu", "Cu", "Cu", "Cu", "Cu", "Cu", "Cu", "Cu", "Cu", "Cu", "Cu", "Au", "Cu", "Cu", "Cu", "Cu", "Cu", "Cu", "Cu", "Cu", "Cu", "Cu", "Cu"], "cell": [[7.1536, 0.0, 0.0], [0.0, 7.997968, 0.0], [1.758593, 0.866447, 18.300013]], "positions": [[3.563225, 0.940866, 14.141389], [5.346261, 2.505999, 15.266782], [3.558885, 4.095307, 15.794583], [3.555907, 1.660094, 16.687923], [5.344514, 3.308178, 17.526774], [7.162271, 0.027437, 0.006146], [1.798458, 1.606191, 0.76706], [3.583691, 3.247616, 1.59913], [3.582121, 0.803732, 2.488995], [1.830056, 2.388685, 3.049293], [1.797822, 7.976875, 4.191225], [5.356214, 2.474923, 13.006794], [3.566939, 4.062759, 12.483586], [3.568466, 1.625101, 11.588609], [5.358008, 3.26859, 10.747892], [1.781315, 0.849446, 10.001986], [3.570831, 2.450472, 9.191161], [5.359784, 4.055072, 8.379235], [1.785726, 1.636581, 7.622434], [3.573391, 3.26946, 6.792897], [3.574586, 0.82814, 5.889782], [1.822025, 2.411949, 5.342556], [5.351677, 4.94308, 14.137187], [7.134947, 6.511448, 15.266991], [5.346286, 8.094998, 15.807449], [5.345423, 5.659871, 16.682564], [7.134604, 7.310425, 17.536489], [1.797117, 4.022206, -0.016932], [3.584566, 5.612155, 0.76416], [5.370947, 7.260509, 1.618282], [5.343603, 4.82318, 2.436537], [3.583666, 6.405346, 3.056424], [3.57947, 3.996644, 4.191469], [7.143945, 6.475209, 13.003742], [5.355396, 8.061304, 12.482891], [5.357313, 5.627738, 11.582483], [7.146454, 7.268442, 10.739026], [3.570041, 4.850884, 10.002133], [5.360271, 6.454441, 9.178052], [7.148655, 8.057459, 8.359501], [3.572266, 5.644122, 7.620124], [5.361641, 7.282382, 6.769913], [5.335059, 4.848494, 5.938128], [3.573808, 6.431797, 5.330406], [7.140286, 0.940441, 14.141203], [1.768968, 2.507663, 15.266204], [7.134568, 4.095715, 15.794467], [7.134789, 1.659613, 16.687587], [1.767533, 3.306611, 17.527694], [3.585428, 0.026412, -0.003731], [5.371303, 1.60609, 0.766719], [7.16094, 3.231153, 1.588148], [7.160011, 0.822491, 2.506452], [5.336153, 2.387122, 3.048634], [5.359557, 7.976438, 4.19127], [1.779522, 2.474138, 13.006347], [7.144611, 4.06306, 12.483861], [7.145308, 1.625756, 11.588153], [1.780994, 3.268681, 10.747369], [5.35889, 0.84948, 10.001788], [7.147565, 2.449339, 9.189588], [1.783656, 4.055512, 8.37883], [5.358606, 1.636501, 7.622022], [7.14989, 3.252657, 6.80432], [7.151384, 0.846244, 5.870977], [5.326624, 2.412621, 5.342086], [1.774727, 4.943538, 14.136795], [3.55655, 6.510825, 15.267258], [1.769974, 8.095974, 15.809454], [1.768369, 5.657931, 16.683089], [3.554366, 7.310647, 17.536381], [5.373702, 4.022085, -0.016924], [7.161836, 5.606664, 0.766684], [1.796849, 7.260006, 1.618384], [1.82172, 4.823405, 2.438457], [7.159689, 6.431538, 3.045219], [7.154761, 3.988725, 4.191972], [3.568356, 6.473949, 13.004268], [1.779129, 8.060697, 12.483695], [1.779737, 5.627844, 11.583026], [3.569588, 7.267616, 10.740747], [7.146853, 4.849833, 10.001274], [1.781533, 6.454408, 9.178034], [3.571811, 8.056183, 8.367266], [7.148806, 5.639038, 7.617665], [1.784885, 7.282619, 6.769594], [1.813851, 4.848253, 5.938109], [7.150867, 6.452535, 5.338015]]}, "relaxed_by_dft_angstrom": {"symbols": ["Cu", "Cu", "Cu", "Cu", "Cu", "Cu", "Cu", "Cu", "Cu", "Cu", "Cu", "Cu", "Cu", "Cu", "Cu", "Cu", "Cu", "Cu", "Cu", "Cu", "Cu", "Cu", "Cu", "Cu", "Cu", "Cu", "Cu", "Cu", "Cu", "Cu", "Cu", "Cu", "Cu", "Cu", "Cu", "Cu", "Cu", "Cu", "Cu", "Cu", "Cu", "Cu", "Cu", "Cu", "Cu", "Cu", "Cu", "Cu", "Cu", "Cu", "Cu", "Cu", "Cu", "Cu", "Cu", "Cu", "Cu", "Cu", "Cu", "Cu", "Cu", "Cu", "Cu", "Cu", "Cu", "Cu", "Cu", "Cu", "Cu", "Cu", "Cu", "Cu", "Cu", "Cu", "Cu", "Cu", "Au", "Cu", "Cu", "Cu", "Cu", "Cu", "Cu", "Cu", "Cu", "Cu", "Cu", "Cu"], "cell": [[7.1536, 0.0, 0.0], [0.0, 7.997968, 0.0], [1.758593, 0.866447, 18.300013]], "positions": [[3.563075, 0.930834, 14.140606], [5.346381, 2.498423, 15.264312], [3.558796, 4.088807, 15.806492], [3.55594, 1.65684, 16.686083], [5.344672, 3.304915, 17.525244], [7.161999, 0.027655, 0.004636], [1.798123, 1.610173, 0.765665], [3.583332, 3.250382, 1.599243], [3.582123, 0.811526, 2.477651], [1.82964, 2.39507, 3.050191], [1.795959, 7.987235, 4.192132], [5.355779, 2.470107, 13.00772], [3.567283, 4.058451, 12.473585], [3.568807, 1.623082, 11.590042], [5.35807, 3.265335, 10.747458], [1.780932, 0.84842, 10.003229], [3.571085, 2.45019, 9.191493], [5.359938, 4.055341, 8.377846], [1.785901, 1.639465, 7.623736], [3.573581, 3.270336, 6.790515], [3.57482, 0.831115, 5.899796], [1.822112, 2.412579, 5.341904], [5.351731, 4.9333, 14.136518], [7.135606, 6.503387, 15.265342], [5.346852, 8.088371, 15.819599], [5.345584, 5.656116, 16.68115], [7.135333, 7.307589, 17.5354], [1.796791, 4.022692, -0.017368], [3.584453, 5.616726, 0.762062], [5.369886, 7.264649, 1.618431], [5.340398, 4.83174, 2.424778], [3.58267, 6.414353, 3.058434], [3.578085, 4.00182, 4.19166], [7.144, 6.470317, 13.005504], [5.355592, 8.056507, 12.47192], [5.357261, 5.624943, 11.584954], [7.146473, 7.264904, 10.739968], [3.570091, 4.849139, 10.003857], [5.361198, 6.453993, 9.178919], [7.148843, 8.056945, 8.360111], [3.572618, 5.647469, 7.623051], [5.361013, 7.28468, 6.769136], [5.332589, 4.852325, 5.948858], [3.574068, 6.435206, 5.329873], [7.1401, 0.930932, 14.140166], [1.769683, 2.499726, 15.263292], [7.135116, 4.08888, 15.806543], [7.135331, 1.656794, 16.685839], [1.767696, 3.303692, 17.525969], [3.585346, 0.027299, -0.005397], [5.370856, 1.609883, 0.765719], [7.160436, 3.234856, 1.588005], [7.159312, 0.830593, 2.48985], [5.334969, 2.394226, 3.04972], [5.360344, 7.986879, 4.191816], [1.779836, 2.46933, 13.007126], [7.144233, 4.058248, 12.473468], [7.145152, 1.623451, 11.590688], [1.781291, 3.26543, 10.747524], [5.359265, 0.848476, 10.002953], [7.14774, 2.449268, 9.190527], [1.783826, 4.05522, 8.377999], [5.358991, 1.639422, 7.623451], [7.150158, 3.25422, 6.802773], [7.150911, 0.849361, 5.887877], [5.326844, 2.413616, 5.341452], [1.774982, 4.932795, 14.136598], [3.557201, 6.503427, 15.265649], [1.769998, 8.089309, 15.820325], [1.768725, 5.655182, 16.682309], [3.553798, 7.307466, 17.535576], [5.373861, 4.02242, -0.017394], [7.161232, 5.61045, 0.767067], [1.796939, 7.264563, 1.618529], [1.824111, 4.831669, 2.425324], [7.159412, 6.444574, 3.045843], [7.15502, 4.004746, 4.192174], [3.568223, 6.469852, 13.005971], [1.779168, 8.056223, 12.472104], [1.779841, 5.625441, 11.585765], [3.569802, 7.264247, 10.740609], [7.147117, 4.848564, 10.002314], [1.780871, 6.453835, 9.179319], [3.571776, 8.056825, 8.367729], [7.149241, 5.641113, 7.618099], [1.786076, 7.284773, 6.76942], [1.816679, 4.852261, 5.949712], [7.151206, 6.460671, 5.339567]]}}, {"cell": "Σ5(210) tilt boundary with one Au", "site": "in place of one Cu, 0.2 Å from site 2, 11 neighbours at 2.53–2.81 Å and the next at 3.17", "energy_from_the_grain_eV": -0.303, "k_mesh": [5, 4, 2], "energy_eV": -590073.7655650881, "stress_GPa": [[0.8483, 0.0031, -0.0532], [0.0031, 1.2413, -0.1496], [-0.0532, -0.1496, -0.2038]], "total_site_moment_bohr_magnetons": 0.0, "start_made_by": "relaxation in the learned potential PET-OMat", "start_angstrom": {"symbols": ["Cu", "Cu", "Cu", "Cu", "Cu", "Cu", "Cu", "Cu", "Cu", "Cu", "Cu", "Cu", "Cu", "Cu", "Cu", "Cu", "Cu", "Cu", "Cu", "Cu", "Cu", "Cu", "Cu", "Cu", "Cu", "Cu", "Cu", "Cu", "Cu", "Cu", "Cu", "Cu", "Cu", "Cu", "Cu", "Cu", "Cu", "Cu", "Cu", "Cu", "Cu", "Cu", "Cu", "Cu", "Cu", "Cu", "Cu", "Cu", "Cu", "Cu", "Cu", "Cu", "Cu", "Cu", "Cu", "Cu", "Cu", "Cu", "Cu", "Cu", "Cu", "Cu", "Cu", "Cu", "Cu", "Cu", "Cu", "Cu", "Cu", "Cu", "Cu", "Cu", "Cu", "Cu", "Cu", "Cu", "Cu", "Cu", "Cu", "Cu", "Cu", "Cu", "Cu", "Cu", "Cu", "Cu", "Au", "Cu"], "cell": [[7.1536, 0.0, 0.0], [0.0, 7.997968, 0.0], [1.758593, 0.866447, 18.300013]], "positions": [[3.56321, 0.939036, 14.143613], [5.345622, 2.465166, 15.274541], [3.558578, 4.053365, 15.80248], [3.556766, 1.610876, 16.694435], [5.343776, 3.257746, 17.537897], [7.16259, -0.030163, 0.010041], [1.796544, 1.546784, 0.772078], [3.582792, 3.190046, 1.609095], [3.575705, 0.754193, 2.498944], [1.795332, 2.344046, 3.044458], [1.79032, 7.957908, 4.197254], [5.356104, 2.517197, 13.011649], [3.566502, 4.104341, 12.473942], [3.569654, 1.670612, 11.590376], [5.357973, 3.315844, 10.743575], [1.781457, 0.898498, 10.010469], [3.568828, 2.505066, 9.187757], [5.359966, 4.108726, 8.363434], [1.783476, 1.686305, 7.628359], [3.580609, 3.296665, 6.77504], [3.594543, 0.895902, 5.898744], [1.784593, 2.371088, 5.316659], [5.35107, 4.939409, 14.143471], [7.134305, 6.466314, 15.282444], [5.347601, 8.052214, 15.80728], [5.343939, 5.61296, 16.698631], [7.133065, 7.259623, 17.552234], [1.796941, 3.971428, 0.006971], [3.580741, 5.552387, 0.783666], [5.372708, 7.198785, 1.639647], [5.371354, 4.759669, 2.457958], [3.58205, 6.334077, 3.069572], [3.653732, 3.889319, 4.125375], [7.144756, 6.512843, 13.017893], [5.355789, 8.101461, 12.479045], [5.357006, 5.668094, 11.591178], [7.147926, 7.311213, 10.75108], [3.567742, 4.899984, 9.993568], [5.359339, 6.497309, 9.194341], [7.156789, 8.107653, 8.378813], [3.582036, 5.69203, 7.607058], [5.361431, 7.344915, 6.834449], [5.362369, 4.860775, 5.875573], [3.684369, 6.554958, 5.330703], [7.139715, 0.940684, 14.143156], [1.770237, 2.465478, 15.272815], [7.135307, 4.052058, 15.799704], [7.134487, 1.610886, 16.694293], [1.768779, 3.257567, 17.537379], [3.58549, -0.029953, 0.010041], [5.373615, 1.546409, 0.77192], [7.162143, 3.189951, 1.609473], [7.166415, 0.754562, 2.499373], [5.370993, 2.339667, 3.042365], [5.366786, 8.01571, 4.172924], [1.779384, 2.517203, 13.009612], [7.144642, 4.10428, 12.474832], [7.144, 1.671159, 11.590029], [1.781072, 3.317214, 10.742367], [5.358431, 0.897077, 10.003172], [7.149385, 2.50514, 9.187602], [1.783449, 4.107814, 8.360189], [5.360516, 1.699915, 7.628553], [7.142294, 3.29732, 6.775113], [7.129899, 0.894962, 5.899288], [5.362618, 2.455689, 5.326274], [1.774973, 4.940087, 14.144211], [3.558342, 6.467781, 15.279522], [1.769353, 8.051769, 15.806158], [1.770403, 5.613291, 16.698563], [3.556146, 7.260441, 17.547965], [5.374271, 3.968937, -0.004833], [7.16617, 5.552475, 0.784242], [1.795432, 7.191697, 1.637064], [1.794467, 4.748379, 2.509561], [7.161829, 6.334084, 3.07053], [7.080495, 3.887714, 4.125786], [3.567333, 6.513177, 13.015911], [1.778347, 8.101918, 12.481867], [1.779738, 5.671041, 11.587845], [3.567752, 7.311216, 10.750185], [7.149032, 4.899863, 9.993804], [1.782258, 6.5025, 9.174812], [3.563147, 8.107781, 8.378607], [7.138974, 5.691677, 7.607096], [1.784711, 7.352757, 6.753657], [1.786709, 4.913999, 5.671656], [7.040658, 6.553634, 5.331245]]}, "relaxed_by_dft_angstrom": {"symbols": ["Cu", "Cu", "Cu", "Cu", "Cu", "Cu", "Cu", "Cu", "Cu", "Cu", "Cu", "Cu", "Cu", "Cu", "Cu", "Cu", "Cu", "Cu", "Cu", "Cu", "Cu", "Cu", "Cu", "Cu", "Cu", "Cu", "Cu", "Cu", "Cu", "Cu", "Cu", "Cu", "Cu", "Cu", "Cu", "Cu", "Cu", "Cu", "Cu", "Cu", "Cu", "Cu", "Cu", "Cu", "Cu", "Cu", "Cu", "Cu", "Cu", "Cu", "Cu", "Cu", "Cu", "Cu", "Cu", "Cu", "Cu", "Cu", "Cu", "Cu", "Cu", "Cu", "Cu", "Cu", "Cu", "Cu", "Cu", "Cu", "Cu", "Cu", "Cu", "Cu", "Cu", "Cu", "Cu", "Cu", "Cu", "Cu", "Cu", "Cu", "Cu", "Cu", "Cu", "Cu", "Cu", "Cu", "Au", "Cu"], "cell": [[7.1536, 0.0, 0.0], [0.0, 7.997968, 0.0], [1.758593, 0.866447, 18.300013]], "positions": [[3.56321, 0.939036, 14.143613], [5.345622, 2.465166, 15.274541], [3.558578, 4.053365, 15.80248], [3.556766, 1.610876, 16.694435], [5.343776, 3.257746, 17.537897], [7.16259, -0.030163, 0.010041], [1.796544, 1.546784, 0.772078], [3.582792, 3.190046, 1.609095], [3.575705, 0.754193, 2.498944], [1.795332, 2.344046, 3.044458], [1.79032, 7.957908, 4.197254], [5.356104, 2.517197, 13.011649], [3.566502, 4.104341, 12.473942], [3.569654, 1.670612, 11.590376], [5.357973, 3.315844, 10.743575], [1.781457, 0.898498, 10.010469], [3.568828, 2.505066, 9.187757], [5.359966, 4.108726, 8.363434], [1.783476, 1.686305, 7.628359], [3.580609, 3.296665, 6.77504], [3.594543, 0.895902, 5.898744], [1.784593, 2.371088, 5.316659], [5.35107, 4.939409, 14.143471], [7.134305, 6.466314, 15.282444], [5.347601, 8.052214, 15.80728], [5.343939, 5.61296, 16.698631], [7.133065, 7.259623, 17.552234], [1.796941, 3.971428, 0.006971], [3.580741, 5.552387, 0.783666], [5.372708, 7.198785, 1.639647], [5.371354, 4.759669, 2.457958], [3.58205, 6.334077, 3.069572], [3.653732, 3.889319, 4.125375], [7.144756, 6.512843, 13.017893], [5.355789, 8.101461, 12.479045], [5.357006, 5.668094, 11.591178], [7.147926, 7.311213, 10.75108], [3.567742, 4.899984, 9.993568], [5.359339, 6.497309, 9.194341], [7.156789, 8.107653, 8.378813], [3.582036, 5.69203, 7.607058], [5.361431, 7.344915, 6.834449], [5.362369, 4.860775, 5.875573], [3.684369, 6.554958, 5.330703], [7.139715, 0.940684, 14.143156], [1.770237, 2.465478, 15.272815], [7.135307, 4.052058, 15.799704], [7.134487, 1.610886, 16.694293], [1.768779, 3.257567, 17.537379], [3.58549, -0.029953, 0.010041], [5.373615, 1.546409, 0.77192], [7.162143, 3.189951, 1.609473], [7.166415, 0.754562, 2.499373], [5.370993, 2.339667, 3.042365], [5.366786, 8.01571, 4.172924], [1.779384, 2.517203, 13.009612], [7.144642, 4.10428, 12.474832], [7.144, 1.671159, 11.590029], [1.781072, 3.317214, 10.742367], [5.358431, 0.897077, 10.003172], [7.149385, 2.50514, 9.187602], [1.783449, 4.107814, 8.360189], [5.360516, 1.699915, 7.628553], [7.142294, 3.29732, 6.775113], [7.129899, 0.894962, 5.899288], [5.362618, 2.455689, 5.326274], [1.774973, 4.940087, 14.144211], [3.558342, 6.467781, 15.279522], [1.769353, 8.051769, 15.806158], [1.770403, 5.613291, 16.698563], [3.556146, 7.260441, 17.547965], [5.374271, 3.968937, -0.004833], [7.16617, 5.552475, 0.784242], [1.795432, 7.191697, 1.637064], [1.794467, 4.748379, 2.509561], [7.161829, 6.334084, 3.07053], [7.080495, 3.887714, 4.125786], [3.567333, 6.513177, 13.015911], [1.778347, 8.101918, 12.481867], [1.779738, 5.671041, 11.587845], [3.567752, 7.311216, 10.750185], [7.149032, 4.899863, 9.993804], [1.782258, 6.5025, 9.174812], [3.563147, 8.107781, 8.378607], [7.138974, 5.691677, 7.607096], [1.784711, 7.352757, 6.753657], [1.786709, 4.913999, 5.671656], [7.040658, 6.553634, 5.331245]]}}, {"cell": "Σ5(210) tilt boundary with one Au", "site": "in place of one Cu, 0.1 Å from site 1, with like sites only 2.27 Å apart, 10 neighbours at 2.37–2.73 Å and the next at 3.46", "energy_from_the_grain_eV": -0.132, "k_mesh": [5, 4, 2], "energy_eV": -590073.5680987765, "stress_GPa": [[0.6881, -0.0021, -0.0447], [-0.0021, 1.1592, -0.0525], [-0.0447, -0.0525, -0.9542]], "total_site_moment_bohr_magnetons": 0.0, "start_made_by": "relaxation in the learned potential PET-OMat", "start_angstrom": {"symbols": ["Cu", "Cu", "Cu", "Cu", "Cu", "Cu", "Cu", "Cu", "Cu", "Cu", "Cu", "Cu", "Cu", "Cu", "Cu", "Cu", "Cu", "Cu", "Cu", "Cu", "Cu", "Cu", "Cu", "Au", "Cu", "Cu", "Cu", "Cu", "Cu", "Cu", "Cu", "Cu", "Cu", "Cu", "Cu", "Cu", "Cu", "Cu", "Cu", "Cu", "Cu", "Cu", "Cu", "Cu", "Cu", "Cu", "Cu", "Cu", "Cu", "Cu", "Cu", "Cu", "Cu", "Cu", "Cu", "Cu", "Cu", "Cu", "Cu", "Cu", "Cu", "Cu", "Cu", "Cu", "Cu", "Cu", "Cu", "Cu", "Cu", "Cu", "Cu", "Cu", "Cu", "Cu", "Cu", "Cu", "Cu", "Cu", "Cu", "Cu", "Cu", "Cu", "Cu", "Cu", "Cu", "Cu", "Cu", "Cu"], "cell": [[7.1536, 0.0, 0.0], [0.0, 7.997968, 0.0], [1.758593, 0.866447, 18.300013]], "positions": [[3.563093, 0.936431, 14.130743], [5.328663, 2.555089, 15.270508], [3.55806, 4.135119, 15.843902], [3.556846, 1.723909, 16.741665], [5.347332, 3.328285, 17.569], [7.164975, 0.05639, 0.059386], [1.796614, 1.631419, 0.816766], [3.585604, 3.275002, 1.652617], [3.581696, 0.840689, 2.552226], [1.79488, 2.428937, 3.073543], [1.791526, 7.968198, 4.203037], [5.341392, 2.448303, 12.99437], [3.56689, 4.033359, 12.43551], [3.568886, 1.59264, 11.560679], [5.356219, 3.231802, 10.715553], [1.785343, 0.825512, 9.966477], [3.570961, 2.425286, 9.153095], [5.364417, 4.032121, 8.338018], [1.784925, 1.619213, 7.592573], [3.573186, 3.2612, 6.754104], [3.574135, 0.830096, 5.855684], [1.78685, 2.418559, 5.332926], [5.311973, 4.891102, 14.099656], [7.134467, 6.586229, 15.199952], [5.280686, 8.182076, 15.883948], [5.310802, 5.675406, 16.749731], [7.132591, 7.352254, 17.621762], [1.797065, 4.04103, 0.052958], [3.57964, 5.626186, 0.81525], [5.372996, 7.281753, 1.669113], [5.371629, 4.837908, 2.543502], [3.581936, 6.423603, 3.072822], [3.580937, 3.970235, 4.201941], [7.145862, 6.396923, 12.836168], [5.363986, 8.036226, 12.454981], [5.325017, 5.590747, 11.527181], [7.146696, 7.255826, 10.658876], [3.570345, 4.813567, 9.947403], [5.353993, 6.429921, 9.138513], [7.148474, 8.040394, 8.314206], [3.57183, 5.61398, 7.586145], [5.359179, 7.262708, 6.746071], [5.363496, 4.82723, 5.86066], [3.573994, 6.414393, 5.330494], [7.140964, 1.051426, 14.135272], [1.786319, 2.556574, 15.270129], [7.134237, 4.090801, 15.855591], [7.133769, 1.693585, 16.712847], [1.764973, 3.32806, 17.568705], [3.582556, 0.056361, 0.059609], [5.373491, 1.627258, 0.80503], [7.159486, 3.274782, 1.651942], [7.160891, 0.840265, 2.553303], [5.372127, 2.425428, 3.068932], [5.366082, 7.967815, 4.203198], [1.79355, 2.44808, 12.994072], [7.14417, 4.002885, 12.440492], [7.1452, 1.594931, 11.563391], [1.783259, 3.231898, 10.715443], [5.355108, 0.825382, 9.966096], [7.147605, 2.426968, 9.156629], [1.779183, 4.031801, 8.337332], [5.35939, 1.619785, 7.59177], [7.149381, 3.259518, 6.751739], [7.150931, 0.832004, 5.848711], [5.36005, 2.418174, 5.330311], [1.814669, 4.893297, 14.098495], [3.5564, 6.537422, 15.270336], [1.834679, 8.183207, 15.882961], [1.802494, 5.675311, 16.750882], [3.555769, 7.337971, 17.576637], [5.373921, 4.04841, 0.044948], [7.166973, 5.6267, 0.816899], [1.794955, 7.277282, 1.660387], [1.794138, 4.836064, 2.548906], [7.161723, 6.423452, 3.076787], [7.153472, 3.968883, 4.201739], [3.56804, 6.456433, 12.9931], [1.772092, 8.036356, 12.453753], [1.812861, 5.591309, 11.526009], [3.57015, 7.240932, 10.712226], [7.14703, 4.824461, 9.977532], [1.788165, 6.430224, 9.138338], [3.571711, 8.034166, 8.332371], [7.149278, 5.615709, 7.596377], [1.786549, 7.262379, 6.745408], [1.784686, 4.82737, 5.857388], [7.149626, 6.415281, 5.335972]]}, "relaxed_by_dft_angstrom": {"symbols": ["Cu", "Cu", "Cu", "Cu", "Cu", "Cu", "Cu", "Cu", "Cu", "Cu", "Cu", "Cu", "Cu", "Cu", "Cu", "Cu", "Cu", "Cu", "Cu", "Cu", "Cu", "Cu", "Cu", "Au", "Cu", "Cu", "Cu", "Cu", "Cu", "Cu", "Cu", "Cu", "Cu", "Cu", "Cu", "Cu", "Cu", "Cu", "Cu", "Cu", "Cu", "Cu", "Cu", "Cu", "Cu", "Cu", "Cu", "Cu", "Cu", "Cu", "Cu", "Cu", "Cu", "Cu", "Cu", "Cu", "Cu", "Cu", "Cu", "Cu", "Cu", "Cu", "Cu", "Cu", "Cu", "Cu", "Cu", "Cu", "Cu", "Cu", "Cu", "Cu", "Cu", "Cu", "Cu", "Cu", "Cu", "Cu", "Cu", "Cu", "Cu", "Cu", "Cu", "Cu", "Cu", "Cu", "Cu", "Cu"], "cell": [[7.1536, 0.0, 0.0], [0.0, 7.997968, 0.0], [1.758593, 0.866447, 18.300013]], "positions": [[3.563879, 0.925126, 14.130864], [5.330122, 2.542838, 15.269242], [3.558558, 4.124862, 15.859043], [3.557032, 1.720036, 16.743164], [5.347705, 3.323517, 17.569425], [7.164806, 0.056606, 0.06117], [1.795762, 1.634442, 0.818611], [3.58598, 3.279433, 1.654229], [3.58047, 0.849844, 2.540378], [1.794309, 2.439288, 3.07568], [1.791355, 7.979045, 4.204083], [5.341526, 2.446912, 12.995449], [3.56729, 4.030701, 12.419313], [3.568848, 1.593373, 11.560529], [5.357197, 3.22976, 10.714522], [1.785058, 0.825468, 9.964848], [3.571038, 2.425453, 9.152384], [5.36532, 4.031826, 8.33598], [1.784737, 1.622141, 7.592211], [3.573263, 3.262399, 6.752289], [3.574432, 0.833031, 5.866887], [1.787848, 2.420811, 5.331445], [5.303359, 4.879088, 14.097759], [7.134114, 6.572343, 15.198276], [5.278152, 8.172825, 15.898493], [5.308074, 5.6709, 16.754453], [7.132921, 7.350653, 17.626571], [1.796678, 4.039688, 0.05591], [3.57917, 5.629865, 0.818118], [5.372642, 7.286989, 1.673478], [5.370882, 4.846497, 2.531335], [3.581028, 6.433135, 3.076367], [3.580434, 3.980277, 4.203095], [7.146077, 6.399812, 12.830242], [5.359841, 8.035396, 12.436755], [5.324945, 5.590146, 11.527554], [7.146806, 7.254754, 10.653829], [3.570142, 4.812404, 9.94659], [5.353421, 6.429771, 9.13713], [7.148755, 8.040356, 8.310184], [3.571908, 5.615844, 7.586384], [5.359354, 7.26387, 6.743421], [5.363579, 4.830427, 5.871754], [3.574237, 6.417107, 5.330154], [7.140932, 1.043072, 14.133651], [1.786091, 2.544474, 15.269393], [7.134584, 4.07758, 15.8707], [7.133972, 1.687438, 16.714696], [1.764857, 3.323653, 17.569491], [3.582336, 0.05641, 0.062182], [5.373331, 1.631339, 0.806628], [7.157986, 3.279061, 1.654221], [7.160914, 0.84937, 2.542528], [5.371232, 2.434156, 3.072202], [5.365118, 7.979404, 4.205033], [1.793897, 2.446709, 12.995631], [7.144622, 4.003054, 12.429031], [7.14555, 1.593994, 11.565126], [1.782116, 3.229622, 10.714351], [5.355413, 0.82549, 9.964725], [7.147642, 2.427108, 9.155685], [1.778374, 4.031817, 8.335638], [5.359784, 1.622316, 7.591406], [7.149942, 3.260939, 6.748346], [7.15105, 0.835248, 5.858493], [5.35992, 2.421477, 5.329834], [1.823275, 4.88155, 14.096905], [3.557919, 6.526649, 15.269065], [1.837881, 8.173545, 15.895745], [1.805684, 5.670671, 16.753406], [3.555546, 7.333089, 17.579644], [5.37372, 4.048517, 0.046188], [7.166369, 5.629944, 0.818685], [1.794379, 7.281695, 1.662825], [1.793844, 4.845474, 2.537799], [7.161156, 6.432604, 3.079187], [7.152748, 3.979048, 4.202808], [3.56809, 6.454653, 12.993311], [1.776591, 8.035706, 12.436211], [1.81312, 5.590332, 11.526551], [3.569953, 7.23823, 10.709662], [7.146961, 4.824765, 9.977488], [1.788769, 6.430053, 9.136381], [3.571816, 8.034909, 8.329346], [7.149455, 5.618217, 7.596225], [1.786943, 7.26387, 6.742145], [1.784939, 4.829843, 5.868918], [7.150316, 6.417497, 5.334626]]}}, {"cell": "clean Σ9(221) tilt boundary", "dft_version": "0.2.0", "k_mesh": [4, 4, 2], "energy_eV": -636592.3994712739, "stress_GPa": [[0.9708, -0.0, -0.0], [-0.0, -0.3315, -0.0619], [-0.0, -0.0619, -0.0917]], "total_site_moment_bohr_magnetons": 0.0, "start_made_by": "relaxation in the learned potential PET-OMat", "start_angstrom": {"symbols": ["Cu", "Cu", "Cu", "Cu", "Cu", "Cu", "Cu", "Cu", "Cu", "Cu", "Cu", "Cu", "Cu", "Cu", "Cu", "Cu", "Cu", "Cu", "Cu", "Cu", "Cu", "Cu", "Cu", "Cu", "Cu", "Cu", "Cu", "Cu", "Cu", "Cu", "Cu", "Cu", "Cu", "Cu", "Cu", "Cu", "Cu", "Cu", "Cu", "Cu", "Cu", "Cu", "Cu", "Cu", "Cu", "Cu", "Cu", "Cu", "Cu", "Cu", "Cu", "Cu", "Cu", "Cu", "Cu", "Cu", "Cu", "Cu", "Cu", "Cu", "Cu", "Cu", "Cu", "Cu", "Cu", "Cu", "Cu", "Cu", "Cu", "Cu", "Cu", "Cu", "Cu", "Cu", "Cu", "Cu", "Cu", "Cu", "Cu", "Cu", "Cu", "Cu", "Cu", "Cu", "Cu", "Cu", "Cu", "Cu", "Cu", "Cu", "Cu", "Cu", "Cu", "Cu", "Cu", "Cu"], "cell": [[7.587539, -0.0, -0.0], [-0.0, 7.587539, -0.0], [-0.0, 2.402721, 19.598203]], "positions": [[5.68812, 9.375625, 15.15162], [6.95271, 3.921961, 15.783178], [5.68812, 6.052104, 16.300645], [6.95271, 8.132839, 16.919518], [5.68812, 2.650113, 17.546011], [6.95271, 4.77967, 18.116128], [5.68812, 6.873918, 18.711357], [6.95271, 8.972831, 19.317715], [0.629761, 1.107482, 0.306869], [1.894351, 3.206395, 0.913228], [0.629761, 5.300643, 1.508456], [1.894351, 7.430201, 2.078573], [0.629761, 1.947474, 2.705067], [1.894351, 4.02821, 3.323939], [0.629761, 6.158352, 3.841406], [1.894351, 0.704688, 4.472964], [6.95271, 7.332763, 14.467547], [6.95271, 3.095107, 13.490438], [5.68812, 5.159107, 13.942937], [0.629761, 6.926762, 12.363475], [6.95271, 8.973816, 11.868933], [0.629761, 3.618457, 11.425226], [6.95271, 5.651525, 10.679329], [0.629761, 7.741264, 10.023437], [6.95271, 2.33905, 9.601147], [0.629761, 4.428788, 8.945255], [6.95271, 6.461857, 8.199358], [0.629761, 1.106497, 7.755652], [6.95271, 3.153552, 7.26111], [1.894351, 4.921206, 5.681647], [0.629761, 6.985206, 6.134146], [0.629761, 2.74755, 5.157038], [0.629761, 9.375625, 15.15162], [1.894351, 3.921961, 15.783178], [0.629761, 6.052104, 16.300645], [1.894351, 8.132839, 16.919518], [0.629761, 2.650113, 17.546011], [1.894351, 4.77967, 18.116128], [0.629761, 6.873918, 18.711357], [1.894351, 8.972831, 19.317715], [3.15894, 1.107482, 0.306869], [4.42353, 3.206395, 0.913228], [3.15894, 5.300643, 1.508456], [4.42353, 7.430201, 2.078573], [3.15894, 1.947474, 2.705067], [4.42353, 4.02821, 3.323939], [3.15894, 6.158352, 3.841406], [4.42353, 0.704688, 4.472964], [1.894351, 7.332763, 14.467547], [1.894351, 3.095107, 13.490438], [0.629761, 5.159107, 13.942937], [3.15894, 6.926762, 12.363475], [1.894351, 8.973816, 11.868933], [3.15894, 3.618457, 11.425226], [1.894351, 5.651525, 10.679329], [3.15894, 7.741264, 10.023437], [1.894351, 2.33905, 9.601147], [3.15894, 4.428788, 8.945255], [1.894351, 6.461857, 8.199358], [3.15894, 1.106497, 7.755652], [1.894351, 3.153552, 7.26111], [4.42353, 4.921206, 5.681647], [3.15894, 6.985206, 6.134146], [3.15894, 2.74755, 5.157038], [3.15894, 9.375625, 15.15162], [4.42353, 3.921961, 15.783178], [3.15894, 6.052104, 16.300645], [4.42353, 8.132839, 16.919518], [3.15894, 2.650113, 17.546011], [4.42353, 4.77967, 18.116128], [3.15894, 6.873918, 18.711357], [4.42353, 8.972831, 19.317715], [5.68812, 1.107482, 0.306869], [6.95271, 3.206395, 0.913228], [5.68812, 5.300643, 1.508456], [6.95271, 7.430201, 2.078573], [5.68812, 1.947474, 2.705067], [6.95271, 4.02821, 3.323939], [5.68812, 6.158352, 3.841406], [6.95271, 0.704688, 4.472964], [4.42353, 7.332763, 14.467547], [4.42353, 3.095107, 13.490438], [3.15894, 5.159107, 13.942937], [5.68812, 6.926762, 12.363475], [4.42353, 8.973816, 11.868933], [5.68812, 3.618457, 11.425226], [4.42353, 5.651525, 10.679329], [5.68812, 7.741264, 10.023437], [4.42353, 2.33905, 9.601147], [5.68812, 4.428788, 8.945255], [4.42353, 6.461857, 8.199358], [5.68812, 1.106497, 7.755652], [4.42353, 3.153552, 7.26111], [6.95271, 4.921206, 5.681647], [5.68812, 6.985206, 6.134146], [5.68812, 2.74755, 5.157038]]}, "relaxed_by_dft_angstrom": {"symbols": ["Cu", "Cu", "Cu", "Cu", "Cu", "Cu", "Cu", "Cu", "Cu", "Cu", "Cu", "Cu", "Cu", "Cu", "Cu", "Cu", "Cu", "Cu", "Cu", "Cu", "Cu", "Cu", "Cu", "Cu", "Cu", "Cu", "Cu", "Cu", "Cu", "Cu", "Cu", "Cu", "Cu", "Cu", "Cu", "Cu", "Cu", "Cu", "Cu", "Cu", "Cu", "Cu", "Cu", "Cu", "Cu", "Cu", "Cu", "Cu", "Cu", "Cu", "Cu", "Cu", "Cu", "Cu", "Cu", "Cu", "Cu", "Cu", "Cu", "Cu", "Cu", "Cu", "Cu", "Cu", "Cu", "Cu", "Cu", "Cu", "Cu", "Cu", "Cu", "Cu", "Cu", "Cu", "Cu", "Cu", "Cu", "Cu", "Cu", "Cu", "Cu", "Cu", "Cu", "Cu", "Cu", "Cu", "Cu", "Cu", "Cu", "Cu", "Cu", "Cu", "Cu", "Cu", "Cu", "Cu"], "cell": [[7.587539, 0.0, 0.0], [0.0, 7.587539, 0.0], [0.0, 2.402721, 19.598203]], "positions": [[5.68812, 9.375625, 15.15162], [6.95271, 3.921961, 15.783178], [5.68812, 6.052104, 16.300645], [6.95271, 8.132839, 16.919518], [5.68812, 2.650113, 17.546011], [6.95271, 4.77967, 18.116128], [5.68812, 6.873918, 18.711357], [6.95271, 8.972831, 19.317715], [0.629761, 1.107482, 0.306869], [1.894351, 3.206395, 0.913228], [0.629761, 5.300643, 1.508456], [1.894351, 7.430201, 2.078573], [0.629761, 1.947474, 2.705067], [1.894351, 4.02821, 3.323939], [0.629761, 6.158352, 3.841406], [1.894351, 0.704688, 4.472964], [6.95271, 7.332763, 14.467547], [6.95271, 3.095107, 13.490438], [5.68812, 5.159107, 13.942937], [0.629761, 6.926762, 12.363475], [6.95271, 8.973816, 11.868933], [0.629761, 3.618457, 11.425226], [6.95271, 5.651525, 10.679329], [0.629761, 7.741264, 10.023437], [6.95271, 2.33905, 9.601147], [0.629761, 4.428788, 8.945255], [6.95271, 6.461857, 8.199358], [0.629761, 1.106497, 7.755652], [6.95271, 3.153552, 7.26111], [1.894351, 4.921206, 5.681647], [0.629761, 6.985206, 6.134146], [0.629761, 2.74755, 5.157038], [0.629761, 9.375625, 15.15162], [1.894351, 3.921961, 15.783178], [0.629761, 6.052104, 16.300645], [1.894351, 8.132839, 16.919518], [0.629761, 2.650113, 17.546011], [1.894351, 4.77967, 18.116128], [0.629761, 6.873918, 18.711357], [1.894351, 8.972831, 19.317715], [3.15894, 1.107482, 0.306869], [4.42353, 3.206395, 0.913228], [3.15894, 5.300643, 1.508456], [4.42353, 7.430201, 2.078573], [3.15894, 1.947474, 2.705067], [4.42353, 4.02821, 3.323939], [3.15894, 6.158352, 3.841406], [4.42353, 0.704688, 4.472964], [1.894351, 7.332763, 14.467547], [1.894351, 3.095107, 13.490438], [0.629761, 5.159107, 13.942937], [3.15894, 6.926762, 12.363475], [1.894351, 8.973816, 11.868933], [3.15894, 3.618457, 11.425226], [1.894351, 5.651525, 10.679329], [3.15894, 7.741264, 10.023437], [1.894351, 2.33905, 9.601147], [3.15894, 4.428788, 8.945255], [1.894351, 6.461857, 8.199358], [3.15894, 1.106497, 7.755652], [1.894351, 3.153552, 7.26111], [4.42353, 4.921206, 5.681647], [3.15894, 6.985206, 6.134146], [3.15894, 2.74755, 5.157038], [3.15894, 9.375625, 15.15162], [4.42353, 3.921961, 15.783178], [3.15894, 6.052104, 16.300645], [4.42353, 8.132839, 16.919518], [3.15894, 2.650113, 17.546011], [4.42353, 4.77967, 18.116128], [3.15894, 6.873918, 18.711357], [4.42353, 8.972831, 19.317715], [5.68812, 1.107482, 0.306869], [6.95271, 3.206395, 0.913228], [5.68812, 5.300643, 1.508456], [6.95271, 7.430201, 2.078573], [5.68812, 1.947474, 2.705067], [6.95271, 4.02821, 3.323939], [5.68812, 6.158352, 3.841406], [6.95271, 0.704688, 4.472964], [4.42353, 7.332763, 14.467547], [4.42353, 3.095107, 13.490438], [3.15894, 5.159107, 13.942937], [5.68812, 6.926762, 12.363475], [4.42353, 8.973816, 11.868933], [5.68812, 3.618457, 11.425226], [4.42353, 5.651525, 10.679329], [5.68812, 7.741264, 10.023437], [4.42353, 2.33905, 9.601147], [5.68812, 4.428788, 8.945255], [4.42353, 6.461857, 8.199358], [5.68812, 1.106497, 7.755652], [4.42353, 3.153552, 7.26111], [6.95271, 4.921206, 5.681647], [5.68812, 6.985206, 6.134146], [5.68812, 2.74755, 5.157038]]}}, {"cell": "Σ9(221) tilt boundary with one Au", "site": "in place of one Cu, 0.1 Å from site 6, with like sites only 2.53 Å apart, 12 neighbours at 2.55–2.87 Å and the next at 3.30", "energy_from_the_grain_eV": -0.253, "k_mesh": [4, 4, 2], "energy_eV": -643124.8750794855, "stress_GPa": [[0.0053, -0.0, -0.0], [-0.0, -0.9572, 0.195], [-0.0, 0.195, -1.1895]], "total_site_moment_bohr_magnetons": 0.0, "start_made_by": "relaxation in the learned potential PET-OMat", "start_angstrom": {"symbols": ["Cu", "Cu", "Cu", "Cu", "Cu", "Cu", "Cu", "Cu", "Cu", "Cu", "Cu", "Cu", "Cu", "Cu", "Cu", "Cu", "Cu", "Cu", "Cu", "Cu", "Cu", "Cu", "Cu", "Cu", "Cu", "Cu", "Cu", "Cu", "Cu", "Cu", "Cu", "Cu", "Cu", "Cu", "Cu", "Cu", "Cu", "Cu", "Cu", "Cu", "Cu", "Cu", "Cu", "Cu", "Cu", "Cu", "Cu", "Cu", "Cu", "Cu", "Cu", "Cu", "Cu", "Cu", "Cu", "Cu", "Cu", "Cu", "Cu", "Cu", "Cu", "Cu", "Cu", "Cu", "Cu", "Cu", "Cu", "Cu", "Cu", "Cu", "Cu", "Cu", "Cu", "Cu", "Cu", "Cu", "Cu", "Cu", "Cu", "Cu", "Cu", "Cu", "Cu", "Cu", "Cu", "Au", "Cu", "Cu", "Cu", "Cu", "Cu", "Cu", "Cu", "Cu", "Cu", "Cu"], "cell": [[7.587539, 0.0, 0.0], [0.0, 7.587539, 0.0], [0.0, 2.402721, 19.598203]], "positions": [[5.689064, 9.347868, 15.204384], [6.956037, 3.908857, 15.816943], [5.689064, 6.043379, 16.308929], [6.953564, 8.111183, 16.950053], [5.689064, 2.639049, 17.572811], [6.953367, 4.77484, 18.132541], [5.689064, 6.863808, 18.729708], [6.954054, 8.965134, 19.335589], [0.631061, 1.105428, 0.317974], [1.895295, 3.203176, 0.923076], [0.630275, 5.297548, 1.519618], [1.895295, 7.431157, 2.08559], [0.630627, 1.951607, 2.707836], [1.895295, 4.032426, 3.328331], [0.630601, 6.163466, 3.84273], [1.895295, 0.714993, 4.467375], [6.952314, 7.322431, 14.464008], [6.995299, 3.024055, 13.565982], [5.689064, 5.12589, 13.975732], [0.63954, 6.908862, 12.362708], [6.966794, 8.944086, 11.875303], [0.676742, 3.661445, 11.454602], [6.985022, 5.740348, 10.59581], [0.640367, 7.787909, 10.011567], [6.968553, 2.362563, 9.579107], [0.63311, 4.455109, 8.910142], [6.957147, 6.507541, 8.176155], [0.633873, 1.129951, 7.740016], [6.957211, 3.164169, 7.243425], [1.895295, 4.935494, 5.679387], [0.633965, 7.00315, 6.12344], [0.63202, 2.755501, 5.152116], [0.638793, 9.342275, 15.208728], [1.895295, 3.909864, 15.804698], [0.629058, 6.042581, 16.308231], [1.895295, 8.10752, 16.954447], [0.632546, 2.638729, 17.572231], [1.895295, 4.774832, 18.126952], [0.630042, 6.862297, 18.730842], [1.895295, 8.963991, 19.337324], [3.159528, 1.105428, 0.317974], [4.424837, 3.20347, 0.924916], [3.160314, 5.297548, 1.519618], [4.424226, 7.431532, 2.085648], [3.159963, 1.951607, 2.707836], [4.424418, 4.032052, 3.330555], [3.159989, 6.163466, 3.84273], [4.424008, 0.714697, 4.469693], [1.895295, 7.315542, 14.474455], [1.895295, 3.05553, 13.53115], [0.631369, 5.140169, 13.95428], [3.151049, 6.908862, 12.362708], [1.895295, 8.979364, 11.866317], [3.113847, 3.661445, 11.454602], [1.895295, 5.686836, 10.636128], [3.150222, 7.787909, 10.011567], [1.895295, 2.378913, 9.60077], [3.157479, 4.455109, 8.910142], [1.895295, 6.494481, 8.186827], [3.156716, 1.129951, 7.740016], [1.895295, 3.166865, 7.248871], [4.424053, 4.937715, 5.681613], [3.156624, 7.00315, 6.12344], [3.158569, 2.755501, 5.152116], [3.151797, 9.342275, 15.208728], [4.422091, 3.908857, 15.816943], [3.161531, 6.042581, 16.308231], [4.424565, 8.111183, 16.950053], [3.158043, 2.638729, 17.572231], [4.424761, 4.77484, 18.132541], [3.160548, 6.862297, 18.730842], [4.424074, 8.965134, 19.335589], [5.689064, 1.104917, 0.319703], [6.953291, 3.20347, 0.924916], [5.689064, 5.297906, 1.518662], [6.953902, 7.431532, 2.085648], [5.689064, 1.951298, 2.709326], [6.95371, 4.032052, 3.330555], [5.689064, 6.162969, 3.841288], [6.95412, 0.714697, 4.469693], [4.425815, 7.322431, 14.464008], [4.382829, 3.024055, 13.565982], [3.15922, 5.140169, 13.95428], [5.689064, 6.885981, 12.355405], [4.411335, 8.944086, 11.875303], [5.689064, 3.714673, 11.486719], [4.393106, 5.740348, 10.59581], [5.689064, 7.791791, 10.008015], [4.409576, 2.362563, 9.579107], [5.689064, 4.477633, 8.8712], [4.420981, 6.507541, 8.176155], [5.689064, 1.13239, 7.732165], [4.420918, 3.164169, 7.243425], [6.954076, 4.937715, 5.681613], [5.689064, 7.001349, 6.121083], [5.689064, 2.755803, 5.153197]]}, "relaxed_by_dft_angstrom": {"symbols": ["Cu", "Cu", "Cu", "Cu", "Cu", "Cu", "Cu", "Cu", "Cu", "Cu", "Cu", "Cu", "Cu", "Cu", "Cu", "Cu", "Cu", "Cu", "Cu", "Cu", "Cu", "Cu", "Cu", "Cu", "Cu", "Cu", "Cu", "Cu", "Cu", "Cu", "Cu", "Cu", "Cu", "Cu", "Cu", "Cu", "Cu", "Cu", "Cu", "Cu", "Cu", "Cu", "Cu", "Cu", "Cu", "Cu", "Cu", "Cu", "Cu", "Cu", "Cu", "Cu", "Cu", "Cu", "Cu", "Cu", "Cu", "Cu", "Cu", "Cu", "Cu", "Cu", "Cu", "Cu", "Cu", "Cu", "Cu", "Cu", "Cu", "Cu", "Cu", "Cu", "Cu", "Cu", "Cu", "Cu", "Cu", "Cu", "Cu", "Cu", "Cu", "Cu", "Cu", "Cu", "Cu", "Au", "Cu", "Cu", "Cu", "Cu", "Cu", "Cu", "Cu", "Cu", "Cu", "Cu"], "cell": [[7.587539, 0.0, 0.0], [0.0, 7.587539, 0.0], [0.0, 2.402721, 19.598203]], "positions": [[5.689064, 9.351919, 15.200359], [6.955616, 3.908752, 15.814505], [5.689064, 6.041698, 16.311871], [6.953185, 8.115439, 16.948317], [5.689064, 2.639989, 17.569164], [6.953297, 4.775576, 18.134833], [5.689064, 6.865325, 18.726246], [6.953752, 8.967249, 19.335383], [0.630931, 1.103356, 0.317456], [1.895295, 3.201962, 0.924401], [0.630181, 5.297433, 1.515537], [1.895295, 7.430245, 2.088535], [0.630345, 1.947536, 2.708128], [1.895295, 4.033313, 3.322678], [0.630766, 6.163472, 3.843996], [1.895295, 0.710829, 4.470057], [6.952372, 7.316767, 14.476152], [6.999041, 3.032935, 13.563889], [5.689064, 5.130022, 13.978395], [0.639892, 6.915731, 12.368719], [6.9704, 8.950365, 11.870003], [0.679217, 3.655469, 11.439423], [6.984736, 5.744954, 10.599167], [0.641029, 7.789446, 10.01704], [6.968516, 2.35843, 9.570459], [0.632041, 4.453464, 8.914233], [6.957792, 6.510906, 8.187753], [0.634864, 1.12445, 7.74426], [6.958152, 3.159878, 7.240146], [1.895295, 4.928475, 5.669444], [0.634493, 6.992722, 6.12862], [0.632129, 2.759468, 5.141969], [0.638945, 9.345435, 15.205058], [1.895295, 3.907904, 15.803127], [0.629259, 6.040899, 16.31422], [1.895295, 8.112218, 16.953716], [0.632246, 2.639667, 17.5689], [1.895295, 4.774889, 18.130036], [0.630214, 6.864053, 18.728468], [1.895295, 8.966636, 19.337605], [3.159659, 1.103356, 0.317456], [4.42511, 3.202393, 0.926049], [3.160408, 5.297433, 1.515537], [4.424341, 7.430538, 2.088178], [3.160244, 1.947536, 2.708128], [4.424396, 4.033321, 3.325083], [3.159823, 6.163472, 3.843996], [4.424131, 0.709902, 4.472893], [1.895295, 7.311356, 14.486489], [1.895295, 3.065155, 13.524771], [0.63311, 5.146169, 13.966526], [3.150697, 6.915731, 12.368719], [1.895295, 8.985413, 11.860849], [3.111372, 3.655469, 11.439423], [1.895295, 5.686936, 10.641361], [3.14956, 7.789446, 10.01704], [1.895295, 2.376295, 9.593109], [3.158548, 4.453464, 8.914233], [1.895295, 6.49613, 8.200525], [3.155726, 1.12445, 7.74426], [1.895295, 3.163998, 7.246964], [4.424188, 4.930998, 5.671856], [3.156096, 6.992722, 6.12862], [3.15846, 2.759468, 5.141969], [3.151645, 9.345435, 15.205058], [4.422512, 3.908752, 15.814505], [3.16133, 6.040899, 16.31422], [4.424943, 8.115439, 16.948317], [3.158344, 2.639667, 17.5689], [4.424831, 4.775576, 18.134833], [3.160376, 6.864053, 18.728468], [4.424377, 8.967249, 19.335383], [5.689064, 1.102902, 0.318284], [6.953018, 3.202393, 0.926049], [5.689064, 5.297347, 1.514938], [6.953788, 7.430538, 2.088178], [5.689064, 1.946836, 2.709399], [6.953732, 4.033321, 3.325083], [5.689064, 6.163375, 3.842883], [6.953997, 0.709902, 4.472893], [4.425757, 7.316767, 14.476152], [4.379088, 3.032935, 13.563889], [3.15748, 5.146169, 13.966526], [5.689064, 6.898906, 12.361218], [4.407729, 8.950365, 11.870003], [5.689064, 3.713991, 11.478786], [4.393392, 5.744954, 10.599167], [5.689064, 7.793943, 10.013975], [4.409613, 2.35843, 9.570459], [5.689064, 4.477464, 8.867907], [4.420337, 6.510906, 8.187753], [5.689064, 1.127471, 7.737915], [4.419976, 3.159878, 7.240146], [6.95394, 4.930998, 5.671856], [5.689064, 6.99181, 6.126981], [5.689064, 2.76, 5.142399]]}}, {"cell": "Σ9(221) tilt boundary with one Au", "site": "in place of one Cu, 0.2 Å from site 3, with like sites only 2.53 Å apart, 11 neighbours at 2.45–2.89 Å and the next at 3.41", "energy_from_the_grain_eV": -0.172, "k_mesh": [4, 4, 2], "energy_eV": -643124.8018159304, "stress_GPa": [[0.1751, -0.0, -0.0], [-0.0, -1.2173, -0.1846], [-0.0, -0.1846, -0.958]], "total_site_moment_bohr_magnetons": 0.0, "start_made_by": "relaxation in the learned potential PET-OMat", "start_angstrom": {"symbols": ["Cu", "Cu", "Cu", "Cu", "Cu", "Cu", "Cu", "Cu", "Cu", "Cu", "Cu", "Cu", "Cu", "Cu", "Cu", "Cu", "Cu", "Cu", "Cu", "Cu", "Cu", "Cu", "Cu", "Cu", "Cu", "Cu", "Cu", "Cu", "Cu", "Cu", "Cu", "Cu", "Cu", "Cu", "Cu", "Cu", "Cu", "Cu", "Cu", "Cu", "Cu", "Cu", "Cu", "Cu", "Cu", "Cu", "Cu", "Cu", "Cu", "Cu", "Cu", "Cu", "Cu", "Cu", "Cu", "Cu", "Cu", "Cu", "Cu", "Cu", "Cu", "Cu", "Cu", "Cu", "Cu", "Cu", "Cu", "Cu", "Cu", "Cu", "Cu", "Cu", "Cu", "Cu", "Cu", "Cu", "Cu", "Cu", "Cu", "Cu", "Cu", "Cu", "Cu", "Cu", "Au", "Cu", "Cu", "Cu", "Cu", "Cu", "Cu", "Cu", "Cu", "Cu", "Cu", "Cu"], "cell": [[7.587539, 0.0, 0.0], [0.0, 7.587539, 0.0], [0.0, 2.402721, 19.598203]], "positions": [[5.683525, 9.409986, 15.155243], [6.956801, 3.931806, 15.817268], [5.690909, 6.100658, 16.342003], [6.954999, 8.169068, 16.919021], [5.690528, 2.672266, 17.571645], [6.953998, 4.807491, 18.133086], [5.689799, 6.910124, 18.726112], [6.954729, 8.996643, 19.331042], [0.630705, 1.131588, 0.319215], [1.894903, 3.234238, 0.917191], [0.630705, 5.323403, 1.513981], [1.894607, 7.448466, 2.090186], [0.630705, 1.970962, 2.701296], [1.895038, 4.054966, 3.325013], [0.630705, 6.168622, 3.851555], [1.89496, 0.724797, 4.468756], [6.959317, 7.375494, 14.437556], [6.952144, 3.123031, 13.488846], [5.712032, 5.195168, 14.066019], [0.630705, 6.817754, 12.328287], [7.003143, 8.917899, 11.917324], [0.630705, 3.593737, 11.415754], [6.966589, 5.59816, 10.587767], [0.630705, 7.711888, 10.026583], [6.954036, 2.316405, 9.620086], [0.630705, 4.376124, 8.868649], [6.9549, 6.434135, 8.170294], [0.630705, 1.074061, 7.786699], [6.95249, 3.083251, 7.225345], [1.895616, 4.928247, 5.715113], [0.630705, 7.004943, 6.121785], [0.630705, 2.772134, 5.126079], [0.630705, 9.407307, 15.152536], [1.892147, 3.931806, 15.817268], [0.630705, 6.086559, 16.310938], [1.89395, 8.169068, 16.919021], [0.630705, 2.671633, 17.567658], [1.894951, 4.807491, 18.133086], [0.630705, 6.905111, 18.712759], [1.894219, 8.996643, 19.331042], [3.15853, 1.130805, 0.323962], [4.424474, 3.236201, 0.925884], [3.159544, 5.325942, 1.518345], [4.424474, 7.449756, 2.092568], [3.159291, 1.971075, 2.703667], [4.424474, 4.055846, 3.327958], [3.159649, 6.170006, 3.853026], [4.424474, 0.725128, 4.470175], [1.889632, 7.375494, 14.437556], [1.896805, 3.123031, 13.488846], [0.630705, 5.168841, 14.000603], [3.122084, 6.751201, 12.330922], [1.845806, 8.917899, 11.917324], [3.14743, 3.647595, 11.424235], [1.88236, 5.59816, 10.587767], [3.144378, 7.696575, 10.019132], [1.894913, 2.316405, 9.620086], [3.158047, 4.38175, 8.875404], [1.894048, 6.434135, 8.170294], [3.159469, 1.073579, 7.787557], [1.896459, 3.083251, 7.225345], [4.424474, 4.928927, 5.716722], [3.159589, 7.005571, 6.122564], [3.160224, 2.772371, 5.12617], [3.165424, 9.409986, 15.155243], [4.424474, 3.956084, 15.856751], [3.15804, 6.100658, 16.342003], [4.424474, 8.171756, 16.925839], [3.15842, 2.672266, 17.571645], [4.424474, 4.812717, 18.154538], [3.15915, 6.910124, 18.726112], [4.424474, 8.999585, 19.334483], [5.690419, 1.130805, 0.323962], [6.954046, 3.234238, 0.917191], [5.689405, 5.325942, 1.518345], [6.954342, 7.448466, 2.090186], [5.689658, 1.971075, 2.703667], [6.953911, 4.054966, 3.325013], [5.689299, 6.170006, 3.853026], [6.953989, 0.724797, 4.468756], [4.424474, 7.357165, 14.445563], [4.424474, 3.248303, 13.555682], [3.136916, 5.195168, 14.066019], [5.726865, 6.751201, 12.330922], [4.424474, 8.929409, 12.030535], [5.701518, 3.647595, 11.424235], [4.424474, 5.610264, 10.586167], [5.704571, 7.696575, 10.019132], [4.424474, 2.326247, 9.605527], [5.690901, 4.38175, 8.875404], [4.424474, 6.434236, 8.169137], [5.689479, 1.073579, 7.787557], [4.424474, 3.085259, 7.227103], [6.953333, 4.928247, 5.715113], [5.689359, 7.005571, 6.122564], [5.688725, 2.772371, 5.12617]]}, "relaxed_by_dft_angstrom": {"symbols": ["Cu", "Cu", "Cu", "Cu", "Cu", "Cu", "Cu", "Cu", "Cu", "Cu", "Cu", "Cu", "Cu", "Cu", "Cu", "Cu", "Cu", "Cu", "Cu", "Cu", "Cu", "Cu", "Cu", "Cu", "Cu", "Cu", "Cu", "Cu", "Cu", "Cu", "Cu", "Cu", "Cu", "Cu", "Cu", "Cu", "Cu", "Cu", "Cu", "Cu", "Cu", "Cu", "Cu", "Cu", "Cu", "Cu", "Cu", "Cu", "Cu", "Cu", "Cu", "Cu", "Cu", "Cu", "Cu", "Cu", "Cu", "Cu", "Cu", "Cu", "Cu", "Cu", "Cu", "Cu", "Cu", "Cu", "Cu", "Cu", "Cu", "Cu", "Cu", "Cu", "Cu", "Cu", "Cu", "Cu", "Cu", "Cu", "Cu", "Cu", "Cu", "Cu", "Cu", "Cu", "Au", "Cu", "Cu", "Cu", "Cu", "Cu", "Cu", "Cu", "Cu", "Cu", "Cu", "Cu"], "cell": [[7.587539, 0.0, 0.0], [0.0, 7.587539, 0.0], [0.0, 2.402721, 19.598203]], "positions": [[5.684393, 9.415618, 15.155429], [6.956507, 3.933124, 15.814626], [5.690654, 6.100942, 16.341589], [6.954931, 8.173734, 16.919457], [5.690428, 2.67436, 17.568063], [6.953871, 4.809618, 18.134564], [5.689684, 6.911608, 18.723268], [6.954342, 8.99956, 19.331483], [0.630705, 1.13043, 0.317724], [1.894654, 3.233183, 0.918665], [0.630705, 5.323984, 1.510269], [1.894494, 7.44892, 2.092479], [0.630705, 1.967682, 2.702853], [1.895049, 4.056169, 3.320346], [0.630705, 6.169904, 3.85238], [1.895144, 0.721322, 4.47196], [6.959008, 7.372669, 14.452871], [6.954812, 3.130209, 13.484274], [5.712427, 5.198105, 14.06786], [0.630705, 6.828745, 12.336534], [7.00495, 8.925863, 11.906498], [0.630705, 3.584175, 11.40053], [6.967289, 5.598001, 10.596792], [0.630705, 7.709475, 10.029149], [6.954298, 2.310023, 9.610128], [0.630705, 4.37367, 8.876788], [6.954927, 6.432665, 8.180652], [0.630705, 1.069246, 7.788054], [6.952175, 3.083642, 7.225779], [1.895548, 4.922353, 5.703283], [0.630705, 6.994651, 6.126728], [0.630705, 2.775903, 5.11971], [0.630705, 9.412208, 15.151474], [1.892442, 3.933124, 15.814626], [0.630705, 6.085822, 16.31436], [1.894017, 8.173734, 16.919457], [0.630705, 2.673812, 17.564765], [1.895078, 4.809618, 18.134564], [0.630705, 6.907095, 18.711324], [1.894607, 8.99956, 19.331483], [3.158977, 1.1297, 0.32214], [4.424474, 3.235231, 0.926952], [3.15947, 5.325991, 1.514741], [4.424474, 7.449591, 2.094598], [3.159468, 1.967672, 2.704023], [4.424474, 4.057161, 3.322907], [3.159376, 6.171385, 3.853578], [4.424474, 0.721106, 4.473038], [1.88994, 7.372669, 14.452871], [1.894136, 3.130209, 13.484274], [0.630705, 5.175221, 14.006915], [3.116894, 6.756949, 12.337407], [1.843999, 8.925863, 11.906498], [3.146184, 3.641153, 11.41171], [1.88166, 5.598001, 10.596792], [3.14319, 7.694364, 10.020461], [1.894651, 2.310023, 9.610128], [3.158399, 4.37895, 8.885849], [1.894022, 6.432665, 8.180652], [3.159874, 1.06949, 7.788163], [1.896774, 3.083642, 7.225779], [4.424474, 4.923486, 5.702988], [3.159603, 6.994888, 6.127534], [3.160589, 2.77606, 5.11919], [3.164556, 9.415618, 15.155429], [4.424474, 3.957395, 15.85405], [3.158295, 6.100942, 16.341589], [4.424474, 8.176245, 16.924989], [3.15852, 2.67436, 17.568063], [4.424474, 4.814819, 18.154694], [3.159265, 6.911608, 18.723268], [4.424474, 9.001557, 19.334303], [5.689971, 1.1297, 0.32214], [6.954295, 3.233183, 0.918665], [5.689479, 5.325991, 1.514741], [6.954455, 7.44892, 2.092479], [5.68948, 1.967672, 2.704023], [6.9539, 4.056169, 3.320346], [5.689573, 6.171385, 3.853578], [6.953805, 0.721322, 4.47196], [4.424474, 7.356355, 14.455036], [4.424474, 3.256288, 13.5541], [3.136521, 5.198105, 14.06786], [5.732055, 6.756949, 12.337407], [4.424474, 8.930716, 12.029263], [5.702765, 3.641153, 11.41171], [4.424474, 5.611342, 10.597372], [5.705759, 7.694364, 10.020461], [4.424474, 2.319398, 9.597415], [5.69055, 4.37895, 8.885849], [4.424474, 6.432725, 8.180558], [5.689075, 1.06949, 7.788163], [4.424474, 3.087069, 7.227266], [6.953401, 4.922353, 5.703283], [5.689346, 6.994888, 6.127534], [5.688359, 2.77606, 5.11919]]}}, {"cell": "Σ9(221) tilt boundary with one Au", "site": "in place of one Cu, 0.0 Å from site 2, with like sites only 2.53 Å apart, 10 neighbours at 2.48–2.60 Å and the next at 3.41", "energy_from_the_grain_eV": -0.158, "k_mesh": [4, 4, 2], "energy_eV": -643124.7596925099, "stress_GPa": [[0.0258, -0.0, -0.0], [-0.0, -1.2499, 0.1697], [-0.0, 0.1697, -1.6155]], "total_site_moment_bohr_magnetons": 0.0, "start_made_by": "relaxation in the learned potential PET-OMat", "start_angstrom": {"symbols": ["Cu", "Cu", "Cu", "Cu", "Cu", "Cu", "Cu", "Cu", "Cu", "Cu", "Cu", "Cu", "Cu", "Cu", "Cu", "Cu", "Cu", "Cu", "Cu", "Cu", "Cu", "Cu", "Cu", "Cu", "Cu", "Cu", "Cu", "Cu", "Cu", "Cu", "Cu", "Cu", "Cu", "Cu", "Cu", "Cu", "Cu", "Cu", "Cu", "Cu", "Cu", "Cu", "Cu", "Cu", "Cu", "Cu", "Cu", "Cu", "Cu", "Cu", "Cu", "Cu", "Cu", "Cu", "Cu", "Cu", "Cu", "Cu", "Cu", "Cu", "Au", "Cu", "Cu", "Cu", "Cu", "Cu", "Cu", "Cu", "Cu", "Cu", "Cu", "Cu", "Cu", "Cu", "Cu", "Cu", "Cu", "Cu", "Cu", "Cu", "Cu", "Cu", "Cu", "Cu", "Cu", "Cu", "Cu", "Cu", "Cu", "Cu", "Cu", "Cu", "Cu", "Cu", "Cu", "Cu"], "cell": [[7.587539, 0.0, 0.0], [0.0, 7.587539, 0.0], [0.0, 2.402721, 19.598203]], "positions": [[5.689064, 9.377311, 15.162746], [6.952596, 3.928532, 15.789301], [5.689064, 6.056057, 16.30617], [6.953406, 8.139958, 16.923702], [5.689064, 2.661311, 17.544677], [6.953481, 4.790017, 18.114466], [5.689064, 6.885285, 18.707819], [6.95209, 8.987713, 19.30701], [0.629579, 1.119102, 0.29405], [1.895295, 3.216994, 0.889427], [0.628168, 5.322322, 1.48139], [1.895295, 7.445971, 2.057059], [0.628521, 1.955709, 2.679387], [1.895295, 4.052243, 3.254632], [0.618277, 6.192041, 3.809731], [1.895295, 0.715943, 4.458758], [6.953095, 7.333675, 14.491329], [6.949654, 3.09259, 13.509089], [5.689064, 5.159687, 13.946415], [0.626177, 6.930579, 12.402816], [6.955747, 8.970853, 11.889495], [0.627922, 3.605112, 11.463719], [6.944005, 5.64567, 10.742452], [0.630154, 7.707838, 10.067049], [6.948678, 2.31867, 9.624237], [0.598504, 4.430637, 9.047899], [6.951888, 6.436511, 8.21012], [0.605962, 1.046661, 7.822346], [6.90876, 3.144295, 7.265601], [1.895295, 4.987002, 5.53989], [0.629039, 6.995942, 6.13347], [0.603729, 2.777392, 5.0608], [0.63046, 9.377893, 15.158847], [1.895295, 3.928546, 15.792521], [0.630633, 6.057115, 16.30672], [1.895295, 8.139861, 16.920807], [0.62998, 2.659097, 17.541814], [1.895295, 4.788461, 18.112116], [0.630073, 6.884774, 18.70361], [1.895295, 8.98619, 19.302945], [3.161011, 1.119102, 0.29405], [4.42512, 3.221163, 0.901315], [3.162422, 5.322322, 1.48139], [4.429137, 7.448519, 2.06279], [3.162068, 1.955709, 2.679387], [4.427384, 4.058229, 3.291777], [3.172313, 6.192041, 3.809731], [4.428513, 0.713777, 4.464603], [1.895295, 7.334242, 14.487874], [1.895295, 3.1008, 13.514763], [0.629271, 5.155945, 13.957494], [3.164412, 6.930579, 12.402816], [1.895295, 8.958573, 11.927109], [3.162667, 3.605112, 11.463719], [1.895295, 5.641047, 10.746908], [3.160435, 7.707838, 10.067049], [1.895295, 2.301501, 9.685464], [3.192085, 4.430637, 9.047899], [1.895295, 6.429293, 8.217702], [3.184627, 1.046661, 7.822346], [1.895295, 3.194275, 7.2418], [4.426552, 4.928753, 5.670926], [3.16155, 6.995942, 6.13347], [3.18686, 2.777392, 5.0608], [3.160129, 9.377893, 15.158847], [4.425532, 3.928532, 15.789301], [3.159956, 6.057115, 16.30672], [4.424722, 8.139958, 16.923702], [3.160609, 2.659097, 17.541814], [4.424647, 4.790017, 18.114466], [3.160516, 6.884774, 18.70361], [4.426038, 8.987713, 19.30701], [5.689064, 1.124097, 0.299858], [6.953008, 3.221163, 0.901315], [5.689064, 5.321607, 1.493214], [6.948991, 7.448519, 2.06279], [5.689064, 1.965584, 2.69596], [6.950744, 4.058229, 3.291777], [5.689064, 6.176477, 3.83384], [6.949616, 0.713777, 4.464603], [4.425033, 7.333675, 14.491329], [4.428474, 3.09259, 13.509089], [3.161318, 5.155945, 13.957494], [5.689064, 6.946418, 12.397748], [4.422381, 8.970853, 11.889495], [5.689064, 3.598427, 11.444963], [4.434123, 5.64567, 10.742452], [5.689064, 7.720802, 10.046761], [4.42945, 2.31867, 9.624237], [5.689064, 4.421347, 8.989485], [4.42624, 6.436511, 8.21012], [5.689064, 1.079869, 7.786079], [4.469369, 3.144295, 7.265601], [6.951576, 4.928753, 5.670926], [5.689064, 6.990766, 6.13622], [5.689064, 2.768931, 5.12839]]}, "relaxed_by_dft_angstrom": {"symbols": ["Cu", "Cu", "Cu", "Cu", "Cu", "Cu", "Cu", "Cu", "Cu", "Cu", "Cu", "Cu", "Cu", "Cu", "Cu", "Cu", "Cu", "Cu", "Cu", "Cu", "Cu", "Cu", "Cu", "Cu", "Cu", "Cu", "Cu", "Cu", "Cu", "Cu", "Cu", "Cu", "Cu", "Cu", "Cu", "Cu", "Cu", "Cu", "Cu", "Cu", "Cu", "Cu", "Cu", "Cu", "Cu", "Cu", "Cu", "Cu", "Cu", "Cu", "Cu", "Cu", "Cu", "Cu", "Cu", "Cu", "Cu", "Cu", "Cu", "Cu", "Au", "Cu", "Cu", "Cu", "Cu", "Cu", "Cu", "Cu", "Cu", "Cu", "Cu", "Cu", "Cu", "Cu", "Cu", "Cu", "Cu", "Cu", "Cu", "Cu", "Cu", "Cu", "Cu", "Cu", "Cu", "Cu", "Cu", "Cu", "Cu", "Cu", "Cu", "Cu", "Cu", "Cu", "Cu", "Cu"], "cell": [[7.587539, 0.0, 0.0], [0.0, 7.587539, 0.0], [0.0, 2.402721, 19.598203]], "positions": [[5.689064, 9.382442, 15.160575], [6.952511, 3.927732, 15.788027], [5.689064, 6.055872, 16.309931], [6.953694, 8.144341, 16.922539], [5.689064, 2.661851, 17.541978], [6.953654, 4.790857, 18.116853], [5.689064, 6.88679, 18.704979], [6.952047, 8.989901, 19.307672], [0.629971, 1.116708, 0.292842], [1.895295, 3.215875, 0.890553], [0.628144, 5.321809, 1.478697], [1.895295, 7.444367, 2.061536], [0.628841, 1.951493, 2.677772], [1.895295, 4.054379, 3.25025], [0.617843, 6.191524, 3.812559], [1.895295, 0.712201, 4.462345], [6.952706, 7.331744, 14.499157], [6.949454, 3.102282, 13.503706], [5.689064, 5.165608, 13.957345], [0.625641, 6.931006, 12.405773], [6.956019, 8.975466, 11.885809], [0.627528, 3.603225, 11.452405], [6.944075, 5.646463, 10.737662], [0.63012, 7.711184, 10.076511], [6.94886, 2.319018, 9.619642], [0.600634, 4.430299, 9.043601], [6.950625, 6.439233, 8.224793], [0.600891, 1.035031, 7.832801], [6.906521, 3.139794, 7.260475], [1.895295, 4.981644, 5.535765], [0.629422, 6.985692, 6.139608], [0.60332, 2.783417, 5.045053], [0.630596, 9.382581, 15.155201], [1.895295, 3.92837, 15.791486], [0.630682, 6.05688, 16.311031], [1.895295, 8.144386, 16.919918], [0.630215, 2.659605, 17.538539], [1.895295, 4.788952, 18.114668], [0.630063, 6.886499, 18.702012], [1.895295, 8.988113, 19.304451], [3.160619, 1.116708, 0.292842], [4.425399, 3.21975, 0.902494], [3.162445, 5.321809, 1.478697], [4.429219, 7.447966, 2.065449], [3.161748, 1.951493, 2.677772], [4.428475, 4.060005, 3.286649], [3.172746, 6.191524, 3.812559], [4.427839, 0.709723, 4.46701], [1.895295, 7.332209, 14.495515], [1.895295, 3.111446, 13.510051], [0.629143, 5.161644, 13.969286], [3.164948, 6.931006, 12.405773], [1.895295, 8.961396, 11.928965], [3.163061, 3.603225, 11.452405], [1.895295, 5.641236, 10.743896], [3.160469, 7.711184, 10.076511], [1.895295, 2.298575, 9.686596], [3.189955, 4.430299, 9.043601], [1.895295, 6.438272, 8.233886], [3.189698, 1.035031, 7.832801], [1.895295, 3.174312, 7.236235], [4.428848, 4.924847, 5.658949], [3.161167, 6.985692, 6.139608], [3.187269, 2.783417, 5.045053], [3.159993, 9.382581, 15.155201], [4.425618, 3.927732, 15.788027], [3.159907, 6.05688, 16.311031], [4.424434, 8.144341, 16.922539], [3.160374, 2.659605, 17.538539], [4.424474, 4.790857, 18.116853], [3.160526, 6.886499, 18.702012], [4.426081, 8.989901, 19.307672], [5.689064, 1.12211, 0.298331], [6.952729, 3.21975, 0.902494], [5.689064, 5.321322, 1.488972], [6.948909, 7.447966, 2.065449], [5.689064, 1.961502, 2.696545], [6.949653, 4.060005, 3.286649], [5.689064, 6.179162, 3.835111], [6.950289, 0.709723, 4.46701], [4.425422, 7.331744, 14.499157], [4.428674, 3.102282, 13.503706], [3.161447, 5.161644, 13.969286], [5.689064, 6.947838, 12.399106], [4.42211, 8.975466, 11.885809], [5.689064, 3.596489, 11.432433], [4.434053, 5.646463, 10.737662], [5.689064, 7.725676, 10.053778], [4.429268, 2.319018, 9.619642], [5.689064, 4.418468, 8.986147], [4.427503, 6.439233, 8.224793], [5.689064, 1.07582, 7.794891], [4.471607, 3.139794, 7.260475], [6.94928, 4.924847, 5.658949], [5.689064, 6.984537, 6.143379], [5.689064, 2.772429, 5.118056]]}}, {"cell": "clean Σ5(100) twist boundary", "dft_version": "0.2.0", "k_mesh": [4, 4, 2], "energy_eV": -663116.5369925527, "stress_GPa": [[1.9178, -0.0, -0.0], [-0.0, 1.9178, -0.0], [-0.0, -0.0, 0.3681]], "total_site_moment_bohr_magnetons": 0.0, "start_made_by": "relaxation in the learned potential PET-OMat", "start_angstrom": {"symbols": ["Cu", "Cu", "Cu", "Cu", "Cu", "Cu", "Cu", "Cu", "Cu", "Cu", "Cu", "Cu", "Cu", "Cu", "Cu", "Cu", "Cu", "Cu", "Cu", "Cu", "Cu", "Cu", "Cu", "Cu", "Cu", "Cu", "Cu", "Cu", "Cu", "Cu", "Cu", "Cu", "Cu", "Cu", "Cu", "Cu", "Cu", "Cu", "Cu", "Cu", "Cu", "Cu", "Cu", "Cu", "Cu", "Cu", "Cu", "Cu", "Cu", "Cu", "Cu", "Cu", "Cu", "Cu", "Cu", "Cu", "Cu", "Cu", "Cu", "Cu", "Cu", "Cu", "Cu", "Cu", "Cu", "Cu", "Cu", "Cu", "Cu", "Cu", "Cu", "Cu", "Cu", "Cu", "Cu", "Cu", "Cu", "Cu", "Cu", "Cu", "Cu", "Cu", "Cu", "Cu", "Cu", "Cu", "Cu", "Cu", "Cu", "Cu", "Cu", "Cu", "Cu", "Cu", "Cu", "Cu", "Cu", "Cu", "Cu", "Cu"], "cell": [[7.587539, -2.52918, 0.0], [2.52918, 7.587539, 0.0], [0.0, 0.0, 18.470154]], "positions": [[7.261656, 2.404228, 14.941692], [2.287667, 2.34322, 14.941692], [2.275986, 4.945088, 14.718425], [9.851844, 5.017777, 14.941692], [7.407034, -0.10159, 14.941692], [8.618643, 3.662441, 16.676034], [3.520868, 3.698556, 16.676034], [6.051698, 1.131611, 16.676034], [1.011396, 1.151319, 16.74681], [8.616992, 1.171027, 16.676034], [9.851674, 4.936952, 0.010568], [7.326209, -0.10142, 0.010568], [7.342481, 2.404058, 0.010568], [2.287837, 2.424045, 0.010568], [2.275986, 4.945088, 0.010568], [1.011396, 1.151319, 1.74448], [8.616992, 1.171027, 1.815255], [8.618643, 3.662441, 1.815255], [3.520868, 3.698556, 1.815255], [6.051698, 1.131611, 1.815255], [2.287667, 2.34322, 3.549598], [2.275986, 4.945088, 3.772865], [4.793484, 2.488598, 3.549598], [7.407034, -0.10159, 3.549598], [7.261656, 2.404228, 3.549598], [8.144241, 2.110033, 12.784675], [2.581862, 3.225805, 12.784675], [9.557648, 4.135192, 12.784675], [6.524449, 0.192605, 12.784675], [1.011396, 1.151319, 13.007942], [2.275986, 4.945088, 10.979556], [4.32593, 3.430202, 11.050332], [6.320052, 1.936674, 11.050332], [8.348638, 0.365964, 11.050332], [7.81358, 3.930795, 11.050332], [6.58921, 0.144246, 9.245645], [1.011396, 1.151319, 9.245645], [8.07948, 2.158392, 9.245645], [2.533503, 3.161043, 9.245645], [9.606008, 4.199954, 9.245645], [8.348638, 0.365964, 7.440958], [2.755221, 1.401616, 7.440958], [2.275986, 4.945088, 7.511734], [4.32593, 3.430202, 7.440958], [6.320052, 1.936674, 7.440958], [2.581862, 3.225805, 5.706615], [9.557648, 4.135192, 5.706615], [6.524449, 0.192605, 5.706615], [1.011396, 1.151319, 5.483348], [8.144241, 2.110033, 5.706615], [2.203297, -0.124952, 14.941692], [7.346026, 4.872399, 14.941692], [4.805165, -0.113271, 14.718425], [4.793484, 2.488598, 14.941692], [4.877854, 4.956769, 14.941692], [3.560284, 1.133261, 16.676034], [6.050047, -1.359803, 16.676034], [3.522518, 6.18997, 16.676034], [6.069755, 3.680498, 16.74681], [6.087813, 6.229386, 16.676034], [4.793315, 2.407773, 0.010568], [4.797029, 4.956939, 0.010568], [2.284122, -0.125121, 0.010568], [7.346196, 4.953224, 0.010568], [4.805165, -0.113271, 0.010568], [6.069755, 3.680498, 1.74448], [6.087813, 6.229386, 1.815255], [3.560284, 1.133261, 1.815255], [6.050047, -1.359803, 1.815255], [3.522518, 6.18997, 1.815255], [7.346026, 4.872399, 3.549598], [4.805165, -0.113271, 3.772865], [9.851844, 5.017777, 3.549598], [4.877854, 4.956769, 3.549598], [2.203297, -0.124952, 3.549598], [3.085882, -0.419147, 12.784675], [7.640221, 5.754985, 12.784675], [4.499289, 1.606012, 12.784675], [3.995269, 5.250964, 12.784675], [6.069755, 3.680498, 13.007942], [4.805165, -0.113271, 10.979556], [6.85511, -1.628157, 11.050332], [3.790872, 6.995033, 11.050332], [5.819459, 5.424323, 11.050332], [2.755221, 1.401616, 11.050332], [4.060031, 5.202605, 9.245645], [6.069755, 3.680498, 9.245645], [3.021121, -0.370788, 9.245645], [7.591862, 5.690223, 9.245645], [4.547649, 1.670774, 9.245645], [5.819459, 5.424323, 7.440958], [7.81358, 3.930795, 7.440958], [4.805165, -0.113271, 7.511734], [6.85511, -1.628157, 7.440958], [3.790872, 6.995033, 7.440958], [7.640221, 5.754985, 5.706615], [4.499289, 1.606012, 5.706615], [3.995269, 5.250964, 5.706615], [6.069755, 3.680498, 5.483348], [3.085882, -0.419147, 5.706615]]}, "relaxed_by_dft_angstrom": {"symbols": ["Cu", "Cu", "Cu", "Cu", "Cu", "Cu", "Cu", "Cu", "Cu", "Cu", "Cu", "Cu", "Cu", "Cu", "Cu", "Cu", "Cu", "Cu", "Cu", "Cu", "Cu", "Cu", "Cu", "Cu", "Cu", "Cu", "Cu", "Cu", "Cu", "Cu", "Cu", "Cu", "Cu", "Cu", "Cu", "Cu", "Cu", "Cu", "Cu", "Cu", "Cu", "Cu", "Cu", "Cu", "Cu", "Cu", "Cu", "Cu", "Cu", "Cu", "Cu", "Cu", "Cu", "Cu", "Cu", "Cu", "Cu", "Cu", "Cu", "Cu", "Cu", "Cu", "Cu", "Cu", "Cu", "Cu", "Cu", "Cu", "Cu", "Cu", "Cu", "Cu", "Cu", "Cu", "Cu", "Cu", "Cu", "Cu", "Cu", "Cu", "Cu", "Cu", "Cu", "Cu", "Cu", "Cu", "Cu", "Cu", "Cu", "Cu", "Cu", "Cu", "Cu", "Cu", "Cu", "Cu", "Cu", "Cu", "Cu", "Cu"], "cell": [[7.587539, -2.52918, 0.0], [2.52918, 7.587539, 0.0], [0.0, 0.0, 18.470154]], "positions": [[7.261656, 2.404228, 14.941692], [2.287667, 2.34322, 14.941692], [2.275986, 4.945088, 14.718425], [9.851844, 5.017777, 14.941692], [7.407034, -0.10159, 14.941692], [8.618643, 3.662441, 16.676035], [3.520868, 3.698556, 16.676035], [6.051698, 1.131611, 16.676035], [1.011396, 1.151319, 16.74681], [8.616992, 1.171027, 16.676035], [9.851674, 4.936952, 0.010568], [7.326209, -0.10142, 0.010568], [7.342481, 2.404058, 0.010568], [2.287836, 2.424045, 0.010568], [2.275986, 4.945088, 0.010568], [1.011396, 1.151319, 1.744479], [8.616992, 1.171027, 1.815255], [8.618643, 3.662441, 1.815255], [3.520868, 3.698556, 1.815255], [6.051698, 1.131611, 1.815255], [2.287667, 2.34322, 3.549598], [2.275986, 4.945088, 3.772865], [4.793484, 2.488598, 3.549598], [7.407034, -0.10159, 3.549598], [7.261656, 2.404228, 3.549598], [8.144241, 2.110032, 12.784675], [2.581862, 3.225805, 12.784675], [9.557649, 4.135192, 12.784675], [6.524449, 0.192605, 12.784675], [1.011396, 1.151319, 13.007942], [2.275986, 4.945088, 10.979556], [4.32593, 3.430202, 11.050332], [6.320052, 1.936674, 11.050332], [8.348638, 0.365964, 11.050332], [7.81358, 3.930795, 11.050332], [6.58921, 0.144246, 9.245645], [1.011396, 1.151319, 9.245645], [8.07948, 2.158392, 9.245645], [2.533503, 3.161043, 9.245645], [9.606008, 4.199954, 9.245645], [8.348638, 0.365964, 7.440958], [2.755221, 1.401616, 7.440958], [2.275986, 4.945088, 7.511733], [4.32593, 3.430202, 7.440958], [6.320052, 1.936674, 7.440958], [2.581862, 3.225805, 5.706615], [9.557649, 4.135192, 5.706615], [6.524449, 0.192605, 5.706615], [1.011396, 1.151319, 5.483348], [8.144241, 2.110032, 5.706615], [2.203297, -0.124952, 14.941692], [7.346026, 4.872399, 14.941692], [4.805165, -0.113271, 14.718425], [4.793484, 2.488598, 14.941692], [4.877854, 4.956769, 14.941692], [3.560283, 1.133261, 16.676035], [6.050047, -1.359803, 16.676035], [3.522518, 6.18997, 16.676035], [6.069755, 3.680498, 16.74681], [6.087813, 6.229386, 16.676035], [4.793315, 2.407773, 0.010568], [4.797029, 4.956939, 0.010568], [2.284122, -0.125122, 0.010568], [7.346196, 4.953224, 0.010568], [4.805165, -0.113271, 0.010568], [6.069755, 3.680498, 1.744479], [6.087813, 6.229386, 1.815255], [3.560283, 1.133261, 1.815255], [6.050047, -1.359803, 1.815255], [3.522518, 6.18997, 1.815255], [7.346026, 4.872399, 3.549598], [4.805165, -0.113271, 3.772865], [9.851844, 5.017777, 3.549598], [4.877854, 4.956769, 3.549598], [2.203297, -0.124952, 3.549598], [3.085882, -0.419147, 12.784675], [7.640221, 5.754985, 12.784675], [4.499289, 1.606012, 12.784675], [3.995269, 5.250964, 12.784675], [6.069755, 3.680498, 13.007942], [4.805165, -0.113271, 10.979556], [6.85511, -1.628158, 11.050332], [3.790872, 6.995033, 11.050332], [5.819459, 5.424323, 11.050332], [2.755221, 1.401616, 11.050332], [4.060031, 5.202605, 9.245645], [6.069755, 3.680498, 9.245645], [3.02112, -0.370788, 9.245645], [7.591862, 5.690223, 9.245645], [4.547648, 1.670774, 9.245645], [5.819459, 5.424323, 7.440958], [7.81358, 3.930795, 7.440958], [4.805165, -0.113271, 7.511733], [6.85511, -1.628158, 7.440958], [3.790872, 6.995033, 7.440958], [7.640221, 5.754985, 5.706615], [4.499289, 1.606012, 5.706615], [3.995269, 5.250964, 5.706615], [6.069755, 3.680498, 5.483348], [3.085882, -0.419147, 5.706615]]}}, {"cell": "Σ5(100) twist boundary with one Au", "site": "in place of one Cu, with the grains slid, 12 neighbours at 2.65–2.69 Å and the next at 3.52", "energy_from_the_grain_eV": -0.532, "k_mesh": [4, 4, 2], "energy_eV": -669649.3045989866, "stress_GPa": [[1.2306, 0.0, 0.0], [0.0, 1.2306, -0.0], [0.0, -0.0, -0.2997]], "total_site_moment_bohr_magnetons": 0.0, "start_made_by": "relaxation in the learned potential PET-OMat", "start_angstrom": {"symbols": ["Cu", "Cu", "Cu", "Cu", "Cu", "Cu", "Cu", "Cu", "Cu", "Cu", "Cu", "Cu", "Cu", "Cu", "Cu", "Cu", "Cu", "Cu", "Cu", "Cu", "Cu", "Cu", "Cu", "Cu", "Cu", "Cu", "Cu", "Cu", "Cu", "Cu", "Cu", "Cu", "Cu", "Cu", "Cu", "Cu", "Cu", "Cu", "Cu", "Cu", "Cu", "Cu", "Cu", "Cu", "Cu", "Cu", "Cu", "Cu", "Cu", "Cu", "Cu", "Cu", "Cu", "Au", "Cu", "Cu", "Cu", "Cu", "Cu", "Cu", "Cu", "Cu", "Cu", "Cu", "Cu", "Cu", "Cu", "Cu", "Cu", "Cu", "Cu", "Cu", "Cu", "Cu", "Cu", "Cu", "Cu", "Cu", "Cu", "Cu", "Cu", "Cu", "Cu", "Cu", "Cu", "Cu", "Cu", "Cu", "Cu", "Cu", "Cu", "Cu", "Cu", "Cu", "Cu", "Cu", "Cu", "Cu", "Cu", "Cu"], "cell": [[7.587539, -2.52918, 0.0], [2.52918, 7.587539, 0.0], [0.0, 0.0, 18.470154]], "positions": [[7.207115, 2.933816, 14.937111], [1.898813, 2.916613, 14.937111], [2.052181, 5.388995, 14.95172], [9.611324, 5.454394, 14.723146], [7.053747, 0.461434, 14.95172], [8.375065, 4.20568, 16.695417], [3.294553, 4.194086, 16.718753], [5.811375, 1.656343, 16.718753], [0.730863, 1.644749, 16.695417], [8.346734, 1.660624, 16.763461], [9.611324, 5.454394, 0.031851], [7.069277, 0.384757, 0.032484], [7.078838, 2.935224, 0.033963], [2.027091, 2.915205, 0.033963], [2.036651, 5.465672, 0.032484], [0.739438, 1.640861, 1.833248], [8.346734, 1.660624, 1.76173], [8.36649, 4.209568, 1.833248], [3.308841, 4.17204, 1.830541], [5.797087, 1.678389, 1.830541], [1.950427, 2.913525, 3.560075], [2.036197, 5.380216, 3.560419], [4.552964, 2.925214, 3.781783], [7.069732, 0.470213, 3.560419], [7.155501, 2.936904, 3.560075], [8.346734, 1.660624, 12.998471], [2.796206, 2.624123, 12.749493], [9.901078, 3.734301, 12.781679], [6.79239, -0.413052, 12.781679], [1.214698, 0.685789, 12.781679], [2.497769, 4.443333, 11.036293], [4.552964, 2.925214, 10.974288], [6.60816, 1.407096, 11.036293], [8.593454, -0.090925, 11.036779], [8.100014, 3.412174, 11.036779], [6.825797, -0.350368, 9.236489], [1.277381, 0.652382, 9.236489], [8.346734, 1.660624, 9.238657], [2.768918, 2.666873, 9.242095], [9.86767, 3.671617, 9.236489], [8.597665, -0.082099, 7.439833], [3.038701, 0.875594, 7.440756], [2.503343, 4.439478, 7.440756], [4.552964, 2.925214, 7.513437], [6.602585, 1.410951, 7.440756], [2.835109, 2.618414, 5.711086], [9.918189, 3.735181, 5.711475], [6.775278, -0.413932, 5.711475], [1.213817, 0.702901, 5.711475], [8.346734, 1.660624, 5.489017], [2.089184, 0.424431, 14.95172], [7.016745, 5.425998, 14.95172], [4.561566, 0.271063, 14.937111], [4.552964, 2.925214, 14.706085], [4.544363, 5.579366, 14.937111], [3.284092, 1.666803, 16.718753], [5.83343, -0.896887, 16.695417], [3.272498, 6.747315, 16.695417], [5.821836, 4.183626, 16.718753], [5.817554, 6.718984, 16.763461], [4.552964, 2.925214, 0.029848], [4.542954, 5.451088, 0.033963], [2.012507, 0.408902, 0.032484], [7.093422, 5.441527, 0.032484], [4.562974, 0.399341, 0.033963], [5.799789, 4.169337, 1.830541], [5.817554, 6.718984, 1.76173], [3.306139, 1.681092, 1.830541], [5.837317, -0.888312, 1.833248], [3.268611, 6.738741, 1.833248], [7.007965, 5.441982, 3.560419], [4.564653, 0.322677, 3.560075], [9.611324, 5.454394, 3.78516], [4.541275, 5.527752, 3.560075], [2.097963, 0.408447, 3.560419], [3.288374, -0.868555, 12.998471], [7.89123, 5.16464, 12.781679], [4.854056, 1.168457, 12.749493], [4.251872, 4.681972, 12.749493], [6.309722, 3.226306, 12.749493], [5.039924, -0.621835, 11.036779], [7.082144, -2.133145, 10.972509], [4.066005, 6.472264, 11.036779], [6.071082, 4.98041, 11.036293], [3.034846, 0.870019, 11.036293], [4.294623, 4.709261, 9.242095], [6.33701, 3.183556, 9.242095], [3.288374, -0.868555, 9.238657], [7.828547, 5.198047, 9.236489], [4.811305, 1.141168, 9.242095], [6.067227, 4.974835, 7.440756], [8.095802, 3.403348, 7.439833], [5.031097, -0.617624, 7.439833], [7.082144, -2.133145, 7.508431], [4.074831, 6.468053, 7.439833], [7.892111, 5.147528, 5.711475], [4.859765, 1.20736, 5.711086], [4.246164, 4.643069, 5.711086], [6.270819, 3.232015, 5.711086], [3.288374, -0.868555, 5.489017]]}, "relaxed_by_dft_angstrom": {"symbols": ["Cu", "Cu", "Cu", "Cu", "Cu", "Cu", "Cu", "Cu", "Cu", "Cu", "Cu", "Cu", "Cu", "Cu", "Cu", "Cu", "Cu", "Cu", "Cu", "Cu", "Cu", "Cu", "Cu", "Cu", "Cu", "Cu", "Cu", "Cu", "Cu", "Cu", "Cu", "Cu", "Cu", "Cu", "Cu", "Cu", "Cu", "Cu", "Cu", "Cu", "Cu", "Cu", "Cu", "Cu", "Cu", "Cu", "Cu", "Cu", "Cu", "Cu", "Cu", "Cu", "Cu", "Au", "Cu", "Cu", "Cu", "Cu", "Cu", "Cu", "Cu", "Cu", "Cu", "Cu", "Cu", "Cu", "Cu", "Cu", "Cu", "Cu", "Cu", "Cu", "Cu", "Cu", "Cu", "Cu", "Cu", "Cu", "Cu", "Cu", "Cu", "Cu", "Cu", "Cu", "Cu", "Cu", "Cu", "Cu", "Cu", "Cu", "Cu", "Cu", "Cu", "Cu", "Cu", "Cu", "Cu", "Cu", "Cu", "Cu"], "cell": [[7.587539, -2.52918, 0.0], [2.52918, 7.587539, 0.0], [0.0, 0.0, 18.470154]], "positions": [[7.207115, 2.933816, 14.937111], [1.898813, 2.916613, 14.937111], [2.052181, 5.388995, 14.95172], [9.611324, 5.454394, 14.723146], [7.053747, 0.461434, 14.95172], [8.375065, 4.20568, 16.695417], [3.294553, 4.194086, 16.718753], [5.811375, 1.656343, 16.718753], [0.730863, 1.644749, 16.695417], [8.346734, 1.660624, 16.763461], [9.611324, 5.454394, 0.031851], [7.069277, 0.384757, 0.032484], [7.078838, 2.935224, 0.033963], [2.027091, 2.915205, 0.033963], [2.036651, 5.465672, 0.032484], [0.739438, 1.640861, 1.833248], [8.346734, 1.660624, 1.76173], [8.36649, 4.209568, 1.833248], [3.308841, 4.17204, 1.830541], [5.797087, 1.678389, 1.830541], [1.950427, 2.913525, 3.560075], [2.036197, 5.380216, 3.560419], [4.552964, 2.925214, 3.781783], [7.069732, 0.470213, 3.560419], [7.155501, 2.936904, 3.560075], [8.346734, 1.660624, 12.998471], [2.796206, 2.624123, 12.749493], [9.901078, 3.734301, 12.781679], [6.79239, -0.413052, 12.781679], [1.214698, 0.685789, 12.781679], [2.497769, 4.443333, 11.036293], [4.552964, 2.925214, 10.974288], [6.60816, 1.407096, 11.036293], [8.593454, -0.090925, 11.036779], [8.100014, 3.412174, 11.036779], [6.825797, -0.350368, 9.236489], [1.277381, 0.652382, 9.236489], [8.346734, 1.660624, 9.238657], [2.768918, 2.666873, 9.242095], [9.86767, 3.671617, 9.236489], [8.597665, -0.082099, 7.439833], [3.038701, 0.875594, 7.440756], [2.503343, 4.439478, 7.440756], [4.552964, 2.925214, 7.513437], [6.602585, 1.410951, 7.440756], [2.835109, 2.618414, 5.711086], [9.918189, 3.735181, 5.711475], [6.775278, -0.413932, 5.711475], [1.213817, 0.702901, 5.711475], [8.346734, 1.660624, 5.489017], [2.089184, 0.424431, 14.95172], [7.016745, 5.425998, 14.95172], [4.561566, 0.271063, 14.937111], [4.552964, 2.925214, 14.706085], [4.544363, 5.579366, 14.937111], [3.284092, 1.666803, 16.718753], [5.83343, -0.896887, 16.695417], [3.272498, 6.747315, 16.695417], [5.821836, 4.183626, 16.718753], [5.817554, 6.718984, 16.763461], [4.552964, 2.925214, 0.029848], [4.542954, 5.451088, 0.033963], [2.012507, 0.408902, 0.032484], [7.093422, 5.441527, 0.032484], [4.562974, 0.399341, 0.033963], [5.799789, 4.169337, 1.830541], [5.817554, 6.718984, 1.76173], [3.306139, 1.681092, 1.830541], [5.837317, -0.888312, 1.833248], [3.268611, 6.738741, 1.833248], [7.007965, 5.441982, 3.560419], [4.564653, 0.322677, 3.560075], [9.611324, 5.454394, 3.78516], [4.541275, 5.527752, 3.560075], [2.097963, 0.408447, 3.560419], [3.288374, -0.868555, 12.998471], [7.89123, 5.16464, 12.781679], [4.854056, 1.168457, 12.749493], [4.251872, 4.681972, 12.749493], [6.309722, 3.226306, 12.749493], [5.039924, -0.621835, 11.036779], [7.082144, -2.133145, 10.972509], [4.066005, 6.472264, 11.036779], [6.071082, 4.98041, 11.036293], [3.034846, 0.870019, 11.036293], [4.294623, 4.709261, 9.242095], [6.33701, 3.183556, 9.242095], [3.288374, -0.868555, 9.238657], [7.828547, 5.198047, 9.236489], [4.811305, 1.141168, 9.242095], [6.067227, 4.974835, 7.440756], [8.095802, 3.403348, 7.439833], [5.031097, -0.617624, 7.439833], [7.082144, -2.133145, 7.508431], [4.074831, 6.468053, 7.439833], [7.892111, 5.147528, 5.711475], [4.859765, 1.20736, 5.711086], [4.246164, 4.643069, 5.711086], [6.270819, 3.232015, 5.711086], [3.288374, -0.868555, 5.489017]]}}, {"cell": "Σ5(100) twist boundary with one Au", "site": "in place of one Cu, 0.1 Å from site 3, with like sites only 2.49 Å apart, 12 neighbours at 2.54–2.67 Å and the next at 3.49", "energy_from_the_grain_eV": -0.053, "k_mesh": [4, 4, 2], "energy_eV": -669648.8169610463, "stress_GPa": [[1.0147, -0.0131, 0.1051], [-0.0131, 1.0433, 0.0242], [0.1051, 0.0242, -0.5621]], "total_site_moment_bohr_magnetons": 0.0, "start_made_by": "relaxation in the learned potential PET-OMat", "start_angstrom": {"symbols": ["Cu", "Cu", "Cu", "Cu", "Cu", "Cu", "Cu", "Cu", "Cu", "Cu", "Cu", "Cu", "Cu", "Cu", "Cu", "Cu", "Cu", "Cu", "Cu", "Cu", "Cu", "Cu", "Cu", "Cu", "Cu", "Cu", "Cu", "Cu", "Cu", "Cu", "Cu", "Cu", "Cu", "Cu", "Cu", "Cu", "Cu", "Cu", "Cu", "Cu", "Cu", "Cu", "Cu", "Cu", "Cu", "Cu", "Cu", "Cu", "Cu", "Cu", "Cu", "Cu", "Cu", "Cu", "Cu", "Au", "Cu", "Cu", "Cu", "Cu", "Cu", "Cu", "Cu", "Cu", "Cu", "Cu", "Cu", "Cu", "Cu", "Cu", "Cu", "Cu", "Cu", "Cu", "Cu", "Cu", "Cu", "Cu", "Cu", "Cu", "Cu", "Cu", "Cu", "Cu", "Cu", "Cu", "Cu", "Cu", "Cu", "Cu", "Cu", "Cu", "Cu", "Cu", "Cu", "Cu", "Cu", "Cu", "Cu", "Cu"], "cell": [[7.587539, -2.52918, 0.0], [2.52918, 7.587539, 0.0], [0.0, 0.0, 18.470154]], "positions": [[7.24947, 2.39713, 14.921999], [2.189843, 2.391983, 14.88675], [2.263052, 4.977901, 14.708789], [9.738372, 5.038227, 14.919881], [7.348683, -0.105926, 14.946393], [8.56652, 3.662872, 16.681186], [3.480848, 3.739646, 16.677723], [6.08339, 1.132402, 16.695236], [0.905677, 1.146182, 16.745684], [8.586144, 1.175294, 16.683218], [9.790034, 4.93296, 0.034693], [7.286829, -0.109064, 0.041867], [7.314974, 2.397209, 0.038127], [2.225582, 2.439339, 0.052433], [2.23258, 4.951943, 0.029839], [0.96655, 1.139048, 1.774013], [8.577604, 1.17123, 1.844271], [8.575863, 3.653068, 1.851297], [3.476294, 3.692842, 1.837383], [6.014221, 1.123742, 1.844739], [2.242227, 2.339119, 3.564144], [2.258406, 4.950143, 3.793549], [4.744865, 2.484107, 3.570456], [7.369789, -0.118574, 3.556632], [7.220772, 2.384919, 3.590348], [8.191901, 2.124388, 12.779507], [2.650256, 3.247762, 12.766971], [9.63207, 4.140039, 12.757274], [6.567425, 0.209924, 12.763251], [1.020757, 1.177377, 12.974765], [2.326962, 4.956936, 10.967812], [4.378495, 3.450044, 11.033094], [6.373758, 1.951965, 11.034558], [8.396931, 0.384136, 11.042959], [7.865189, 3.942765, 11.049443], [6.637717, 0.157845, 9.242459], [1.05961, 1.167735, 9.243054], [8.129183, 2.1726, 9.242217], [2.581271, 3.1731, 9.244023], [9.652486, 4.211718, 9.240909], [8.39806, 0.379281, 7.441243], [2.800279, 1.416023, 7.442807], [2.323707, 4.950663, 7.517912], [4.370907, 3.443605, 7.449602], [6.367263, 1.95124, 7.452044], [2.639442, 3.235008, 5.700228], [9.614725, 4.14119, 5.736397], [6.56631, 0.21312, 5.722586], [1.031875, 1.164252, 5.499316], [8.187376, 2.127103, 5.719079], [2.068375, -0.17638, 14.853755], [7.268542, 4.866825, 14.945274], [4.809903, -0.144042, 14.667864], [4.783903, 2.528919, 14.879812], [4.82436, 4.946398, 14.947839], [3.517173, 1.109921, 16.638042], [5.980682, -1.365579, 16.694874], [3.459745, 6.20328, 16.683138], [6.029257, 3.652801, 16.757687], [6.016216, 6.148027, 16.701724], [4.773476, 2.412278, 0.063529], [4.747191, 4.939863, 0.039533], [2.204764, -0.154317, 0.058807], [7.296166, 4.928502, 0.038403], [4.778389, -0.149988, 0.063558], [6.035208, 3.665453, 1.775532], [6.039932, 6.218897, 1.844081], [3.514779, 1.12015, 1.843635], [6.004347, -1.374062, 1.839954], [3.4724, 6.184591, 1.844172], [7.294792, 4.868103, 3.568075], [4.786804, -0.110456, 3.789011], [9.798293, 5.018421, 3.578885], [4.8354, 4.936534, 3.556923], [2.157502, -0.144696, 3.586497], [3.136339, -0.394533, 12.764104], [7.708106, 5.749668, 12.798378], [4.557791, 1.615547, 12.741463], [4.055234, 5.274251, 12.767697], [6.100615, 3.691853, 12.990412], [4.855717, -0.111052, 10.970022], [6.899387, -1.616688, 11.035164], [3.843766, 7.009617, 11.032259], [5.878293, 5.437419, 11.04717], [2.799681, 1.418652, 11.040851], [4.11246, 5.217739, 9.242207], [6.121136, 3.695947, 9.24321], [3.071958, -0.357765, 9.243819], [7.639857, 5.699305, 9.242056], [4.594524, 1.682151, 9.24512], [5.869997, 5.437663, 7.439455], [7.857682, 3.944405, 7.441414], [4.850896, -0.106316, 7.516697], [6.900073, -1.613336, 7.448133], [3.840611, 7.010986, 7.452605], [7.69919, 5.764243, 5.700639], [4.553645, 1.612829, 5.731707], [4.038082, 5.270417, 5.724753], [6.088064, 3.691747, 5.498786], [3.128538, -0.402262, 5.715061]]}, "relaxed_by_dft_angstrom": {"symbols": ["Cu", "Cu", "Cu", "Cu", "Cu", "Cu", "Cu", "Cu", "Cu", "Cu", "Cu", "Cu", "Cu", "Cu", "Cu", "Cu", "Cu", "Cu", "Cu", "Cu", "Cu", "Cu", "Cu", "Cu", "Cu", "Cu", "Cu", "Cu", "Cu", "Cu", "Cu", "Cu", "Cu", "Cu", "Cu", "Cu", "Cu", "Cu", "Cu", "Cu", "Cu", "Cu", "Cu", "Cu", "Cu", "Cu", "Cu", "Cu", "Cu", "Cu", "Cu", "Cu", "Cu", "Cu", "Cu", "Au", "Cu", "Cu", "Cu", "Cu", "Cu", "Cu", "Cu", "Cu", "Cu", "Cu", "Cu", "Cu", "Cu", "Cu", "Cu", "Cu", "Cu", "Cu", "Cu", "Cu", "Cu", "Cu", "Cu", "Cu", "Cu", "Cu", "Cu", "Cu", "Cu", "Cu", "Cu", "Cu", "Cu", "Cu", "Cu", "Cu", "Cu", "Cu", "Cu", "Cu", "Cu", "Cu", "Cu", "Cu"], "cell": [[7.587539, -2.52918, 0.0], [2.52918, 7.587539, 0.0], [0.0, 0.0, 18.470154]], "positions": [[7.24947, 2.39713, 14.921999], [2.189843, 2.391983, 14.88675], [2.263052, 4.977901, 14.708789], [9.738372, 5.038227, 14.919881], [7.348683, -0.105926, 14.946393], [8.56652, 3.662872, 16.681186], [3.480848, 3.739646, 16.677723], [6.08339, 1.132402, 16.695236], [0.905677, 1.146182, 16.745684], [8.586144, 1.175294, 16.683218], [9.790034, 4.93296, 0.034693], [7.286829, -0.109064, 0.041867], [7.314974, 2.397209, 0.038127], [2.225582, 2.439339, 0.052433], [2.23258, 4.951943, 0.029839], [0.96655, 1.139048, 1.774013], [8.577604, 1.17123, 1.844271], [8.575863, 3.653068, 1.851297], [3.476294, 3.692842, 1.837383], [6.014221, 1.123742, 1.844739], [2.242227, 2.339119, 3.564144], [2.258406, 4.950143, 3.793549], [4.744865, 2.484107, 3.570456], [7.369789, -0.118574, 3.556632], [7.220772, 2.384919, 3.590348], [8.191901, 2.124388, 12.779507], [2.650256, 3.247762, 12.766971], [9.63207, 4.140039, 12.757274], [6.567425, 0.209924, 12.763251], [1.020757, 1.177377, 12.974765], [2.326962, 4.956936, 10.967812], [4.378495, 3.450044, 11.033094], [6.373758, 1.951965, 11.034558], [8.396931, 0.384136, 11.042959], [7.865189, 3.942765, 11.049443], [6.637717, 0.157845, 9.242459], [1.05961, 1.167735, 9.243054], [8.129183, 2.1726, 9.242217], [2.581271, 3.1731, 9.244023], [9.652486, 4.211718, 9.240909], [8.39806, 0.379281, 7.441243], [2.800279, 1.416023, 7.442807], [2.323707, 4.950663, 7.517912], [4.370907, 3.443605, 7.449602], [6.367263, 1.95124, 7.452044], [2.639442, 3.235008, 5.700228], [9.614725, 4.14119, 5.736397], [6.56631, 0.21312, 5.722586], [1.031875, 1.164252, 5.499316], [8.187376, 2.127103, 5.719079], [2.068375, -0.17638, 14.853755], [7.268542, 4.866825, 14.945274], [4.809903, -0.144042, 14.667864], [4.783903, 2.528919, 14.879812], [4.82436, 4.946398, 14.947839], [3.517173, 1.109921, 16.638042], [5.980682, -1.365579, 16.694874], [3.459745, 6.20328, 16.683138], [6.029257, 3.652801, 16.757687], [6.016216, 6.148027, 16.701724], [4.773476, 2.412278, 0.063529], [4.747191, 4.939863, 0.039533], [2.204764, -0.154317, 0.058807], [7.296166, 4.928502, 0.038403], [4.778389, -0.149988, 0.063558], [6.035208, 3.665453, 1.775532], [6.039932, 6.218897, 1.844081], [3.514779, 1.12015, 1.843635], [6.004347, -1.374062, 1.839954], [3.4724, 6.184591, 1.844172], [7.294792, 4.868103, 3.568075], [4.786804, -0.110456, 3.789011], [9.798293, 5.018421, 3.578885], [4.8354, 4.936534, 3.556923], [2.157502, -0.144696, 3.586497], [3.136339, -0.394533, 12.764104], [7.708106, 5.749668, 12.798378], [4.557791, 1.615547, 12.741463], [4.055234, 5.274251, 12.767697], [6.100615, 3.691853, 12.990412], [4.855717, -0.111052, 10.970022], [6.899387, -1.616688, 11.035164], [3.843766, 7.009617, 11.032259], [5.878293, 5.437419, 11.04717], [2.799681, 1.418652, 11.040851], [4.11246, 5.217739, 9.242207], [6.121136, 3.695947, 9.24321], [3.071958, -0.357765, 9.243819], [7.639857, 5.699305, 9.242056], [4.594524, 1.682151, 9.24512], [5.869997, 5.437663, 7.439455], [7.857682, 3.944405, 7.441414], [4.850896, -0.106316, 7.516697], [6.900073, -1.613336, 7.448133], [3.840611, 7.010986, 7.452605], [7.69919, 5.764243, 5.700639], [4.553645, 1.612829, 5.731707], [4.038082, 5.270417, 5.724753], [6.088064, 3.691747, 5.498786], [3.128538, -0.402262, 5.715061]]}}, {"cell": "Σ5(100) twist boundary with one Au", "site": "in place of one Cu, 0.0 Å from site 4, 12 neighbours at 2.58–2.62 Å and the next at 3.51", "energy_from_the_grain_eV": 0.026, "k_mesh": [4, 4, 2], "energy_eV": -669648.7346674269, "stress_GPa": [[1.0606, 0.0, -0.0], [0.0, 1.0606, -0.0], [-0.0, -0.0, -0.6684]], "total_site_moment_bohr_magnetons": 0.0, "start_made_by": "relaxation in the learned potential PET-OMat", "start_angstrom": {"symbols": ["Cu", "Cu", "Cu", "Cu", "Cu", "Cu", "Cu", "Cu", "Cu", "Cu", "Cu", "Cu", "Cu", "Cu", "Cu", "Cu", "Cu", "Cu", "Cu", "Cu", "Cu", "Cu", "Cu", "Cu", "Cu", "Cu", "Cu", "Cu", "Cu", "Cu", "Cu", "Cu", "Cu", "Cu", "Cu", "Cu", "Cu", "Cu", "Cu", "Cu", "Cu", "Cu", "Cu", "Cu", "Cu", "Cu", "Cu", "Cu", "Cu", "Cu", "Cu", "Cu", "Cu", "Cu", "Cu", "Cu", "Cu", "Cu", "Cu", "Cu", "Cu", "Cu", "Cu", "Cu", "Cu", "Cu", "Cu", "Cu", "Cu", "Cu", "Cu", "Cu", "Cu", "Cu", "Cu", "Cu", "Cu", "Cu", "Cu", "Cu", "Cu", "Cu", "Cu", "Cu", "Cu", "Cu", "Cu", "Cu", "Cu", "Cu", "Cu", "Cu", "Au", "Cu", "Cu", "Cu", "Cu", "Cu", "Cu", "Cu"], "cell": [[7.587539, -2.52918, 0.0], [2.52918, 7.587539, 0.0], [0.0, 0.0, 18.470154]], "positions": [[7.259362, 2.407668, 14.956916], [2.288412, 2.343677, 14.956916], [2.276703, 4.948557, 14.736894], [9.852533, 5.024257, 14.956916], [7.408623, -0.097004, 14.953643], [8.618683, 3.664967, 16.680603], [3.522261, 3.702967, 16.680603], [6.051265, 1.134023, 16.681259], [1.012113, 1.154788, 16.753451], [8.618652, 1.173819, 16.680603], [9.848581, 4.93827, 0.006855], [7.328108, -0.099557, 0.007139], [7.345349, 2.403716, 0.006855], [2.292364, 2.429664, 0.006855], [2.276703, 4.948557, 0.00604], [1.012113, 1.154788, 1.728157], [8.628898, 1.169429, 1.806272], [8.614294, 3.65472, 1.806272], [3.526651, 3.713214, 1.806272], [6.061683, 1.129952, 1.800738], [2.318972, 2.357693, 3.547506], [2.276703, 4.948557, 3.765583], [4.824031, 2.508868, 3.511069], [7.424552, -0.127951, 3.511069], [7.273377, 2.377108, 3.547506], [8.147215, 2.116539, 12.810335], [2.579541, 3.23153, 12.810335], [9.561404, 4.136404, 12.810335], [6.523689, 0.201699, 12.804566], [1.012113, 1.154788, 13.032312], [2.276703, 4.948557, 11.006188], [4.318884, 3.436405, 11.082919], [6.32048, 1.951699, 11.084291], [8.35209, 0.377196, 11.082919], [7.82206, 3.931529, 11.082919], [6.627004, 0.166571, 9.308521], [1.012113, 1.154788, 9.270203], [8.08073, 2.186849, 9.269817], [2.509231, 3.165045, 9.269817], [9.631714, 4.202889, 9.269817], [8.315571, 0.408905, 7.452109], [2.679805, 1.41851, 7.433227], [2.276703, 4.948557, 7.539455], [4.287175, 3.399886, 7.452109], [6.334194, 2.016275, 7.433227], [2.497198, 3.238694, 5.717448], [9.643747, 4.12924, 5.717448], [6.551947, 0.307553, 5.624918], [1.012113, 1.154788, 5.463304], [8.154378, 2.198882, 5.717448], [2.203142, -0.122601, 14.953643], [7.347861, 4.874996, 14.953643], [4.805882, -0.109802, 14.730978], [4.793084, 2.492938, 14.953643], [4.881583, 4.960266, 14.956916], [3.562057, 1.135581, 16.681259], [6.049708, -1.355185, 16.681259], [3.522293, 6.194116, 16.680603], [6.070472, 3.683967, 16.753451], [6.089679, 6.233911, 16.681259], [4.795637, 2.412424, 0.007139], [4.795596, 4.964218, 0.006855], [2.283656, -0.120047, 0.007139], [7.345307, 4.955511, 0.007139], [4.805882, -0.109802, 0.008593], [6.070472, 3.683967, 1.728157], [6.079261, 6.237983, 1.800738], [3.566128, 1.145999, 1.800738], [6.045636, -1.365603, 1.800738], [3.512046, 6.198505, 1.806272], [7.316913, 4.859067, 3.511069], [4.805882, -0.109802, 3.735684], [9.821973, 5.010242, 3.547506], [4.867567, 4.990826, 3.547506], [2.187212, -0.091653, 3.511069], [3.088076, -0.421303, 12.804566], [7.646563, 5.75993, 12.804566], [4.494381, 1.608004, 12.804566], [3.99373, 5.251395, 12.810335], [6.070472, 3.683967, 13.032312], [4.805882, -0.109802, 11.005987], [6.867384, -1.6244, 11.084291], [3.788855, 6.990739, 11.082919], [5.820465, 5.416235, 11.084291], [2.744381, 1.404795, 11.084291], [4.060215, 5.181085, 9.269817], [6.070472, 3.683967, 9.270203], [2.984761, -0.386176, 9.308521], [7.611436, 5.656615, 9.308521], [4.529509, 1.711319, 9.308521], [5.80675, 5.351659, 7.433227], [7.853769, 3.968048, 7.452109], [4.805882, -0.109802, 7.497094], [6.93196, -1.638114, 7.433227], [3.825374, 6.95903, 7.452109], [7.752418, 5.731672, 5.624918], [4.388527, 1.636263, 5.624918], [3.986566, 5.169052, 5.717448], [6.070472, 3.683967, 5.463304], [3.059817, -0.527158, 5.624918]]}, "relaxed_by_dft_angstrom": {"symbols": ["Cu", "Cu", "Cu", "Cu", "Cu", "Cu", "Cu", "Cu", "Cu", "Cu", "Cu", "Cu", "Cu", "Cu", "Cu", "Cu", "Cu", "Cu", "Cu", "Cu", "Cu", "Cu", "Cu", "Cu", "Cu", "Cu", "Cu", "Cu", "Cu", "Cu", "Cu", "Cu", "Cu", "Cu", "Cu", "Cu", "Cu", "Cu", "Cu", "Cu", "Cu", "Cu", "Cu", "Cu", "Cu", "Cu", "Cu", "Cu", "Cu", "Cu", "Cu", "Cu", "Cu", "Cu", "Cu", "Cu", "Cu", "Cu", "Cu", "Cu", "Cu", "Cu", "Cu", "Cu", "Cu", "Cu", "Cu", "Cu", "Cu", "Cu", "Cu", "Cu", "Cu", "Cu", "Cu", "Cu", "Cu", "Cu", "Cu", "Cu", "Cu", "Cu", "Cu", "Cu", "Cu", "Cu", "Cu", "Cu", "Cu", "Cu", "Cu", "Cu", "Au", "Cu", "Cu", "Cu", "Cu", "Cu", "Cu", "Cu"], "cell": [[7.587539, -2.52918, 0.0], [2.52918, 7.587539, 0.0], [0.0, 0.0, 18.470154]], "positions": [[7.259362, 2.407668, 14.956916], [2.288412, 2.343677, 14.956916], [2.276703, 4.948557, 14.736894], [9.852533, 5.024257, 14.956916], [7.408623, -0.097004, 14.953643], [8.618683, 3.664967, 16.680603], [3.522261, 3.702967, 16.680603], [6.051265, 1.134023, 16.681259], [1.012113, 1.154788, 16.753451], [8.618652, 1.173819, 16.680603], [9.848581, 4.93827, 0.006855], [7.328108, -0.099557, 0.007139], [7.345349, 2.403716, 0.006855], [2.292364, 2.429664, 0.006855], [2.276703, 4.948557, 0.00604], [1.012113, 1.154788, 1.728157], [8.628899, 1.169429, 1.806272], [8.614294, 3.65472, 1.806272], [3.526651, 3.713214, 1.806272], [6.061683, 1.129952, 1.800738], [2.318972, 2.357693, 3.547506], [2.276703, 4.948557, 3.765583], [4.824031, 2.508868, 3.511069], [7.424552, -0.127951, 3.511069], [7.273377, 2.377108, 3.547506], [8.147215, 2.116539, 12.810335], [2.579541, 3.23153, 12.810335], [9.561404, 4.136404, 12.810335], [6.523689, 0.201699, 12.804566], [1.012113, 1.154788, 13.032312], [2.276703, 4.948557, 11.006188], [4.318884, 3.436405, 11.082919], [6.32048, 1.951699, 11.084291], [8.35209, 0.377196, 11.082919], [7.82206, 3.931529, 11.082919], [6.627004, 0.166571, 9.308521], [1.012113, 1.154788, 9.270203], [8.08073, 2.186849, 9.269817], [2.509231, 3.165045, 9.269817], [9.631714, 4.202889, 9.269817], [8.315571, 0.408905, 7.452109], [2.679805, 1.41851, 7.433227], [2.276703, 4.948557, 7.539455], [4.287175, 3.399886, 7.452109], [6.334194, 2.016275, 7.433227], [2.497198, 3.238694, 5.717448], [9.643747, 4.12924, 5.717448], [6.551947, 0.307553, 5.624918], [1.012113, 1.154788, 5.463304], [8.154379, 2.198882, 5.717448], [2.203142, -0.122601, 14.953643], [7.347861, 4.874996, 14.953643], [4.805882, -0.109802, 14.730978], [4.793084, 2.492938, 14.953643], [4.881583, 4.960266, 14.956916], [3.562057, 1.135581, 16.681259], [6.049708, -1.355185, 16.681259], [3.522293, 6.194116, 16.680603], [6.070472, 3.683967, 16.753451], [6.089679, 6.233911, 16.681259], [4.795637, 2.412424, 0.007139], [4.795596, 4.964218, 0.006855], [2.283656, -0.120047, 0.007139], [7.345307, 4.955511, 0.007139], [4.805882, -0.109802, 0.008593], [6.070472, 3.683967, 1.728157], [6.079261, 6.237983, 1.800738], [3.566128, 1.145999, 1.800738], [6.045636, -1.365603, 1.800738], [3.512046, 6.198505, 1.806272], [7.316913, 4.859067, 3.511069], [4.805882, -0.109802, 3.735684], [9.821973, 5.010242, 3.547506], [4.867567, 4.990826, 3.547506], [2.187212, -0.091653, 3.511069], [3.088076, -0.421303, 12.804566], [7.646563, 5.75993, 12.804566], [4.494381, 1.608004, 12.804566], [3.99373, 5.251395, 12.810335], [6.070472, 3.683967, 13.032312], [4.805882, -0.109802, 11.005987], [6.867384, -1.6244, 11.084291], [3.788855, 6.990739, 11.082919], [5.820465, 5.416235, 11.084291], [2.744381, 1.404795, 11.084291], [4.060215, 5.181085, 9.269817], [6.070472, 3.683967, 9.270203], [2.984761, -0.386176, 9.308521], [7.611436, 5.656615, 9.308521], [4.529509, 1.711319, 9.308521], [5.80675, 5.351659, 7.433227], [7.853769, 3.968048, 7.452109], [4.805882, -0.109802, 7.497094], [6.93196, -1.638114, 7.433227], [3.825374, 6.95903, 7.452109], [7.752418, 5.731672, 5.624918], [4.388527, 1.636263, 5.624918], [3.986566, 5.169052, 5.717448], [6.070472, 3.683967, 5.463304], [3.059817, -0.527158, 5.624918]]}}], "run_times": ["r²SCAN equation of state in the DFT code (1 atoms): 16 s on 16 vCPUs (Intel Xeon).", "vibrations with the learned potential PET-OMat (108 atoms): 66 s on 16 vCPUs (Intel Xeon).", "search for sites, and vibrations, with the learned potential PET-OMat, 4 runs (88 to 108 atoms): 116 to 359 s each on 16 vCPUs (AMD EPYC, Intel Xeon).", "r²SCAN relaxation, 14 runs (88 to 108 atoms): 35 to 567 s each on 16 vCPUs (AMD EPYC, Intel Xeon).", "search for the boundary's structure with the learned potential PET-OMat, 3 runs (88 to 100 atoms): 44 to 54 s each on 16 vCPUs (Intel Xeon)."]}